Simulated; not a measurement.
{"series": "XPS shifts: added H atoms in amorphous In–Ga–Zn oxide (In:Ga:Zn = 2:1:1)", "what_changes": "the site", "about": "These values are gathered from the members' own records, and the series may have further members that aren't given here. A pair of members is compared in the methods that have both. The methods disagree on it if two put it in opposite orders, each by more than any stated margin, and it's otherwise too close to tell if one is within that margin. Signs are counted likewise. A percentage is null where the mean size is within the margin. Agreement between methods doesn't show that they're right.", "quantities": [{"quantity": "the change from the perfect film in the mean initial-state shift of the O within 4 Å of the defect at charge −1, in eV", "methods_and_checks": ["Plane-wave PAW DFT in VASP 6.6.1, with the potentials In_d, Ga_d_GW, Zn, O and H, at 450 eV, in a periodic amorphous cell of about 72 metal atoms, made self-consistent at the one k-point (¼, ¼, ¼). Each run begins with a rough one in PBEsol, which in a charged cell gives a BRMIX warning, as it starts from neutral atoms. Every run is a single point at a structure that r²SCAN relaxed in our DFT code, in a cell that a learned potential had quenched. A defect's structure is a minimum from a search about one site. It needn't be the lowest there, nor its charge the stable one. The cell has one defect for about 100 O, and a uniform background cancels any charge. Its O are matched to the perfect film's by the least movement, which also names any vacant site, and a distance from the defect is from the nearest of that site and its H. r²SCAN and LAK are meta-GGAs, and HSE06 is a screened hybrid. A shift is a core electron's binding energy, as XPS sees it, less its element's mean in the perfect cell. An initial-state shift has no hole, and is that of the depth of r²SCAN's 1s level, for the metals too. A shift with the hole comes from the cost in total energy of taking an electron from one atom's O 1s, In 3d, Ga 2p or Zn 2p shell and out of the cell, while the valence electrons relax, without spin, and the atoms and the other core electrons are held. That cost less the 1s level's depth is set against its mean over eight O, or two atoms of that metal, drawn at random from the perfect cell, and the difference is added to the initial-state shift. A defect's cell is aligned with the perfect one on the levels of the half of the atoms that lie furthest from the defect. The atoms described are any hydroxyl's O, the nearest metal to any H on metal and, where electrons are trapped, the nearby metal or pair of metals whose spheres gain most s electrons in r²SCAN. Beside an H, those must also match the metals that hold the electrons in our DFT code. If that leaves no O or no metal, the most changed one is added, which is that within 4 Å whose 1s level the defect moves most, up or down. In, Ga and Zn count as bonded to O within 2.65, 2.35 and 2.5 Å, and to H within 2.45, 2.2 and 2.25, and H to O within 1.3. An initial-state shift can have the wrong sign beside a defect: in our first 450 or so defects, r²SCAN's hole added 0.4 to 1.0 eV at a hydroxyl, and took 0.3 to 1.0 eV from a metal with trapped electrons, 0.2 ± 0.1 from a hydride's metal and 0.1 ± 0.2 from an O beside a vacancy. Beside a charged defect that was alone, with no free carriers, the shifts would be roughly 0.2 eV higher for each positive charge and lower for each negative one, which can be 100% of them, and that isn't added. The few drawn atoms leave the zero of the shifts with a hole unsure by about 0.04 eV, or 8% of a shift of 0.5 eV. In five defects' cells, a cutoff of 600 eV or four k-points moved r²SCAN's shifts by at most 0.01 eV, or 2% of their mean size. Between gases, such shifts were within about 5% of those of PySCF with all electrons, though each metal had only two or three gases. No larger cell was tried, and no second code has repeated a film. Against hydroxyls' measured O 1s shifts in eight crystalline hydroxides and oxyhydroxides, r²SCAN's were 14% (0.16 eV) off on average, mostly too small, which passes our bar of 25%. LAK's and HSE06's were 12% off. In amorphous InGaZnO₄, ZnGa₂O₄ and ZnAl₂O₄, seven separations of O 1s from a metal's line, less the same in that metal's own oxide, were 92% (0.23 eV) off in r²SCAN, which misses that bar, though the sources themselves scatter by 0.1 to 0.3 eV. The shifts of metal–metal bonds in GaSe and InSe had the right sign and were 33% too small, but are too few for a test. No shift at a vacancy or a hydride was checked."], "members": [{"member": "cell 1, site 106", "note": "Its form leaves a lasting rearrangement of the film. Its form is of a sort that usually isn't the lowest at this charge.", "r²SCAN": -0.04}, {"member": "cell 1, site 144", "note": "Its form is of a sort that usually isn't the lowest at this charge.", "r²SCAN": -0.12}, {"member": "cell 1, site 74", "note": "Its form is of a sort that usually isn't the lowest at this charge.", "r²SCAN": -0.05}, {"member": "cell 1, site 85", "note": "Its form is of a sort that usually isn't the lowest at this charge.", "r²SCAN": -0.09}, {"member": "cell 2, site 107", "note": "Its form leaves a lasting rearrangement of the film. Its form is of a sort that usually isn't the lowest at this charge.", "r²SCAN": -0.04}, {"member": "cell 2, site 152", "note": "Its form leaves a lasting rearrangement of the film. Its form is of a sort that usually isn't the lowest at this charge.", "r²SCAN": -0.1}, {"member": "cell 2, site 155", "note": "Its form leaves a lasting rearrangement of the film. Its form is of a sort that usually isn't the lowest at this charge.", "r²SCAN": -0.18}, {"member": "cell 2, site 84", "note": "Its form is of a sort that usually isn't the lowest at this charge.", "r²SCAN": -0.18}, {"member": "cell 3, site 115", "note": "Its form is of a sort that usually isn't the lowest at this charge.", "r²SCAN": -0.21}, {"member": "cell 3, site 140", "note": "Its form is of a sort that usually isn't the lowest at this charge.", "r²SCAN": -0.13}, {"member": "cell 3, site 146", "note": "Its form leaves a lasting rearrangement of the film. Its form is of a sort that usually isn't the lowest at this charge.", "r²SCAN": -0.04}, {"member": "cell 3, site 80", "note": "Its form is of a sort that usually isn't the lowest at this charge.", "r²SCAN": -0.1}, {"member": "cell 4, site 132", "note": "Its form is of a sort that usually isn't the lowest at this charge.", "r²SCAN": -0.15}, {"member": "cell 4, site 151", "note": "Its form is of a sort that usually isn't the lowest at this charge.", "r²SCAN": -0.09}, {"member": "cell 4, site 159", "note": "Its form leaves a lasting rearrangement of the film. Its form is of a sort that usually isn't the lowest at this charge.", "r²SCAN": -0.05}, {"member": "cell 4, site 79", "note": "Its form is of a sort that usually isn't the lowest at this charge.", "r²SCAN": -0.2}, {"member": "cell 5, site 146", "note": "Its form is of a sort that usually isn't the lowest at this charge.", "r²SCAN": -0.02}, {"member": "cell 5, site 170", "note": "Its form is of a sort that usually isn't the lowest at this charge.", "r²SCAN": -0.13}, {"member": "cell 5, site 77", "note": "Its form is of a sort that usually isn't the lowest at this charge.", "r²SCAN": -0.15}, {"member": "cell 5, site 92", "note": "Its form is of a sort that usually isn't the lowest at this charge.", "r²SCAN": -0.1}, {"member": "cell 6, site 108", "note": "Its form is of a sort that usually isn't the lowest at this charge.", "r²SCAN": -0.06}, {"member": "cell 6, site 131", "note": "Its form leaves a lasting rearrangement of the film. Its form is of a sort that usually isn't the lowest at this charge.", "r²SCAN": 0.16}, {"member": "cell 6, site 140", "note": "Its form is of a sort that usually isn't the lowest at this charge.", "r²SCAN": -0.18}, {"member": "cell 6, site 99", "note": "Its form is of a sort that usually isn't the lowest at this charge.", "r²SCAN": -0.03}, {"member": "cell 7, site 111", "note": "Its form is of a sort that usually isn't the lowest at this charge.", "r²SCAN": -0.2}, {"member": "cell 7, site 149", "note": "Its form is of a sort that usually isn't the lowest at this charge.", "r²SCAN": -0.21}, {"member": "cell 7, site 160", "note": "Its form is of a sort that usually isn't the lowest at this charge.", "r²SCAN": -0.01}, {"member": "cell 7, site 90", "note": "Its form leaves a lasting rearrangement of the film. Its form is of a sort that usually isn't the lowest at this charge.", "r²SCAN": 0.01}, {"member": "cell 8, site 120", "note": "Its form leaves a lasting rearrangement of the film. Its form is of a sort that usually isn't the lowest at this charge. Its form relaxes to another structure in HSE06.", "r²SCAN": -0.14}, {"member": "cell 8, site 126", "note": "Its form is of a sort that usually isn't the lowest at this charge.", "r²SCAN": -0.17}, {"member": "cell 8, site 147", "note": "Its form is of a sort that usually isn't the lowest at this charge.", "r²SCAN": -0.17}, {"member": "cell 8, site 152", "note": "Its form is of a sort that usually isn't the lowest at this charge.", "r²SCAN": 0.01}]}, {"quantity": "the change from the perfect film in the number of the cell's O with an initial-state shift of over +0.8 eV at charge −1", "methods_and_checks": ["Plane-wave PAW DFT in VASP 6.6.1, with the potentials In_d, Ga_d_GW, Zn, O and H, at 450 eV, in a periodic amorphous cell of about 72 metal atoms, made self-consistent at the one k-point (¼, ¼, ¼). Each run begins with a rough one in PBEsol, which in a charged cell gives a BRMIX warning, as it starts from neutral atoms. Every run is a single point at a structure that r²SCAN relaxed in our DFT code, in a cell that a learned potential had quenched. A defect's structure is a minimum from a search about one site. It needn't be the lowest there, nor its charge the stable one. The cell has one defect for about 100 O, and a uniform background cancels any charge. Its O are matched to the perfect film's by the least movement, which also names any vacant site, and a distance from the defect is from the nearest of that site and its H. r²SCAN and LAK are meta-GGAs, and HSE06 is a screened hybrid. A shift is a core electron's binding energy, as XPS sees it, less its element's mean in the perfect cell. An initial-state shift has no hole, and is that of the depth of r²SCAN's 1s level, for the metals too. A shift with the hole comes from the cost in total energy of taking an electron from one atom's O 1s, In 3d, Ga 2p or Zn 2p shell and out of the cell, while the valence electrons relax, without spin, and the atoms and the other core electrons are held. That cost less the 1s level's depth is set against its mean over eight O, or two atoms of that metal, drawn at random from the perfect cell, and the difference is added to the initial-state shift. A defect's cell is aligned with the perfect one on the levels of the half of the atoms that lie furthest from the defect. The atoms described are any hydroxyl's O, the nearest metal to any H on metal and, where electrons are trapped, the nearby metal or pair of metals whose spheres gain most s electrons in r²SCAN. Beside an H, those must also match the metals that hold the electrons in our DFT code. If that leaves no O or no metal, the most changed one is added, which is that within 4 Å whose 1s level the defect moves most, up or down. In, Ga and Zn count as bonded to O within 2.65, 2.35 and 2.5 Å, and to H within 2.45, 2.2 and 2.25, and H to O within 1.3. An initial-state shift can have the wrong sign beside a defect: in our first 450 or so defects, r²SCAN's hole added 0.4 to 1.0 eV at a hydroxyl, and took 0.3 to 1.0 eV from a metal with trapped electrons, 0.2 ± 0.1 from a hydride's metal and 0.1 ± 0.2 from an O beside a vacancy. Beside a charged defect that was alone, with no free carriers, the shifts would be roughly 0.2 eV higher for each positive charge and lower for each negative one, which can be 100% of them, and that isn't added. The few drawn atoms leave the zero of the shifts with a hole unsure by about 0.04 eV, or 8% of a shift of 0.5 eV. In five defects' cells, a cutoff of 600 eV or four k-points moved r²SCAN's shifts by at most 0.01 eV, or 2% of their mean size. Between gases, such shifts were within about 5% of those of PySCF with all electrons, though each metal had only two or three gases. No larger cell was tried, and no second code has repeated a film. Against hydroxyls' measured O 1s shifts in eight crystalline hydroxides and oxyhydroxides, r²SCAN's were 14% (0.16 eV) off on average, mostly too small, which passes our bar of 25%. LAK's and HSE06's were 12% off. In amorphous InGaZnO₄, ZnGa₂O₄ and ZnAl₂O₄, seven separations of O 1s from a metal's line, less the same in that metal's own oxide, were 92% (0.23 eV) off in r²SCAN, which misses that bar, though the sources themselves scatter by 0.1 to 0.3 eV. The shifts of metal–metal bonds in GaSe and InSe had the right sign and were 33% too small, but are too few for a test. No shift at a vacancy or a hydride was checked."], "members": [{"member": "cell 1, site 106", "note": "Its form leaves a lasting rearrangement of the film. Its form is of a sort that usually isn't the lowest at this charge.", "r²SCAN": 0.0}, {"member": "cell 1, site 144", "note": "Its form is of a sort that usually isn't the lowest at this charge.", "r²SCAN": 0.0}, {"member": "cell 1, site 74", "note": "Its form is of a sort that usually isn't the lowest at this charge.", "r²SCAN": 0.0}, {"member": "cell 1, site 85", "note": "Its form is of a sort that usually isn't the lowest at this charge.", "r²SCAN": 0.0}, {"member": "cell 2, site 107", "note": "Its form leaves a lasting rearrangement of the film. Its form is of a sort that usually isn't the lowest at this charge.", "r²SCAN": -1.0}, {"member": "cell 2, site 152", "note": "Its form leaves a lasting rearrangement of the film. Its form is of a sort that usually isn't the lowest at this charge.", "r²SCAN": 0.0}, {"member": "cell 2, site 155", "note": "Its form leaves a lasting rearrangement of the film. Its form is of a sort that usually isn't the lowest at this charge.", "r²SCAN": 0.0}, {"member": "cell 2, site 84", "note": "Its form is of a sort that usually isn't the lowest at this charge.", "r²SCAN": 0.0}, {"member": "cell 3, site 115", "note": "Its form is of a sort that usually isn't the lowest at this charge.", "r²SCAN": 0.0}, {"member": "cell 3, site 140", "note": "Its form is of a sort that usually isn't the lowest at this charge.", "r²SCAN": 0.0}, {"member": "cell 3, site 146", "note": "Its form leaves a lasting rearrangement of the film. Its form is of a sort that usually isn't the lowest at this charge.", "r²SCAN": 0.0}, {"member": "cell 3, site 80", "note": "Its form is of a sort that usually isn't the lowest at this charge.", "r²SCAN": 0.0}, {"member": "cell 4, site 132", "note": "Its form is of a sort that usually isn't the lowest at this charge.", "r²SCAN": 0.0}, {"member": "cell 4, site 151", "note": "Its form is of a sort that usually isn't the lowest at this charge.", "r²SCAN": 0.0}, {"member": "cell 4, site 159", "note": "Its form leaves a lasting rearrangement of the film. Its form is of a sort that usually isn't the lowest at this charge.", "r²SCAN": 0.0}, {"member": "cell 4, site 79", "note": "Its form is of a sort that usually isn't the lowest at this charge.", "r²SCAN": 0.0}, {"member": "cell 5, site 146", "note": "Its form is of a sort that usually isn't the lowest at this charge.", "r²SCAN": 0.0}, {"member": "cell 5, site 170", "note": "Its form is of a sort that usually isn't the lowest at this charge.", "r²SCAN": 0.0}, {"member": "cell 5, site 77", "note": "Its form is of a sort that usually isn't the lowest at this charge.", "r²SCAN": 1.0}, {"member": "cell 5, site 92", "note": "Its form is of a sort that usually isn't the lowest at this charge.", "r²SCAN": 0.0}, {"member": "cell 6, site 108", "note": "Its form is of a sort that usually isn't the lowest at this charge.", "r²SCAN": 0.0}, {"member": "cell 6, site 131", "note": "Its form leaves a lasting rearrangement of the film. Its form is of a sort that usually isn't the lowest at this charge.", "r²SCAN": 0.0}, {"member": "cell 6, site 140", "note": "Its form is of a sort that usually isn't the lowest at this charge.", "r²SCAN": -1.0}, {"member": "cell 6, site 99", "note": "Its form is of a sort that usually isn't the lowest at this charge.", "r²SCAN": -1.0}, {"member": "cell 7, site 111", "note": "Its form is of a sort that usually isn't the lowest at this charge.", "r²SCAN": 0.0}, {"member": "cell 7, site 149", "note": "Its form is of a sort that usually isn't the lowest at this charge.", "r²SCAN": 0.0}, {"member": "cell 7, site 160", "note": "Its form is of a sort that usually isn't the lowest at this charge.", "r²SCAN": 0.0}, {"member": "cell 7, site 90", "note": "Its form leaves a lasting rearrangement of the film. Its form is of a sort that usually isn't the lowest at this charge.", "r²SCAN": 0.0}, {"member": "cell 8, site 120", "note": "Its form leaves a lasting rearrangement of the film. Its form is of a sort that usually isn't the lowest at this charge. Its form relaxes to another structure in HSE06.", "r²SCAN": -1.0}, {"member": "cell 8, site 126", "note": "Its form is of a sort that usually isn't the lowest at this charge.", "r²SCAN": -2.0}, {"member": "cell 8, site 147", "note": "Its form is of a sort that usually isn't the lowest at this charge.", "r²SCAN": 0.0}, {"member": "cell 8, site 152", "note": "Its form is of a sort that usually isn't the lowest at this charge.", "r²SCAN": -1.0}]}, {"quantity": "the change from the perfect film in the mean initial-state shift of the O other than a hydroxyl's within 4 Å of the defect at charge −1 (with two electrons trapped on metals), in eV", "methods_and_checks": ["Plane-wave PAW DFT in VASP 6.6.1, with the potentials In_d, Ga_d_GW, Zn, O and H, at 450 eV, in a periodic amorphous cell of about 72 metal atoms, made self-consistent at the one k-point (¼, ¼, ¼). Each run begins with a rough one in PBEsol, which in a charged cell gives a BRMIX warning, as it starts from neutral atoms. Every run is a single point at a structure that r²SCAN relaxed in our DFT code, in a cell that a learned potential had quenched. A defect's structure is a minimum from a search about one site. It needn't be the lowest there, nor its charge the stable one. The cell has one defect for about 100 O, and a uniform background cancels any charge. Its O are matched to the perfect film's by the least movement, which also names any vacant site, and a distance from the defect is from the nearest of that site and its H. r²SCAN and LAK are meta-GGAs, and HSE06 is a screened hybrid. A shift is a core electron's binding energy, as XPS sees it, less its element's mean in the perfect cell. An initial-state shift has no hole, and is that of the depth of r²SCAN's 1s level, for the metals too. A shift with the hole comes from the cost in total energy of taking an electron from one atom's O 1s, In 3d, Ga 2p or Zn 2p shell and out of the cell, while the valence electrons relax, without spin, and the atoms and the other core electrons are held. That cost less the 1s level's depth is set against its mean over eight O, or two atoms of that metal, drawn at random from the perfect cell, and the difference is added to the initial-state shift. A defect's cell is aligned with the perfect one on the levels of the half of the atoms that lie furthest from the defect. The atoms described are any hydroxyl's O, the nearest metal to any H on metal and, where electrons are trapped, the nearby metal or pair of metals whose spheres gain most s electrons in r²SCAN. Beside an H, those must also match the metals that hold the electrons in our DFT code. If that leaves no O or no metal, the most changed one is added, which is that within 4 Å whose 1s level the defect moves most, up or down. In, Ga and Zn count as bonded to O within 2.65, 2.35 and 2.5 Å, and to H within 2.45, 2.2 and 2.25, and H to O within 1.3. An initial-state shift can have the wrong sign beside a defect: in our first 450 or so defects, r²SCAN's hole added 0.4 to 1.0 eV at a hydroxyl, and took 0.3 to 1.0 eV from a metal with trapped electrons, 0.2 ± 0.1 from a hydride's metal and 0.1 ± 0.2 from an O beside a vacancy. Beside a charged defect that was alone, with no free carriers, the shifts would be roughly 0.2 eV higher for each positive charge and lower for each negative one, which can be 100% of them, and that isn't added. The few drawn atoms leave the zero of the shifts with a hole unsure by about 0.04 eV, or 8% of a shift of 0.5 eV. In five defects' cells, a cutoff of 600 eV or four k-points moved r²SCAN's shifts by at most 0.01 eV, or 2% of their mean size. Between gases, such shifts were within about 5% of those of PySCF with all electrons, though each metal had only two or three gases. No larger cell was tried, and no second code has repeated a film. Against hydroxyls' measured O 1s shifts in eight crystalline hydroxides and oxyhydroxides, r²SCAN's were 14% (0.16 eV) off on average, mostly too small, which passes our bar of 25%. LAK's and HSE06's were 12% off. In amorphous InGaZnO₄, ZnGa₂O₄ and ZnAl₂O₄, seven separations of O 1s from a metal's line, less the same in that metal's own oxide, were 92% (0.23 eV) off in r²SCAN, which misses that bar, though the sources themselves scatter by 0.1 to 0.3 eV. The shifts of metal–metal bonds in GaSe and InSe had the right sign and were 33% too small, but are too few for a test. No shift at a vacancy or a hydride was checked."], "members": [{"member": "cell 1, site 106", "note": "Its form is shallow in r²SCAN, and may ionise in a larger cell. Its form leaves a lasting rearrangement of the film. Its form is of a sort that in HSE06 is almost never as stable as charge +1, except in Ga-rich films with no In.", "r²SCAN": -0.07}, {"member": "cell 1, site 144", "note": "Its form leaves a lasting rearrangement of the film. Its form is of a sort that in HSE06 is almost never as stable as charge +1, except in Ga-rich films with no In.", "r²SCAN": 0.03}, {"member": "cell 1, site 74", "note": "Its form is of a sort that in HSE06 is almost never as stable as charge +1, except in Ga-rich films with no In.", "r²SCAN": -0.1}, {"member": "cell 1, site 85", "note": "Its form is shallow in r²SCAN, and may ionise in a larger cell. Its form lies over another that a wider search found at its site. Its form is of a sort that in HSE06 is almost never as stable as charge +1, except in Ga-rich films with no In.", "r²SCAN": -0.23}, {"member": "cell 2, site 107", "note": "Its form is shallow in r²SCAN, and may ionise in a larger cell. Its form is of a sort that in HSE06 is almost never as stable as charge +1, except in Ga-rich films with no In.", "r²SCAN": -0.05}, {"member": "cell 2, site 152", "note": "Its form is shallow in r²SCAN, and may ionise in a larger cell. Its form leaves a lasting rearrangement of the film. Its form is of a sort that in HSE06 is almost never as stable as charge +1, except in Ga-rich films with no In.", "r²SCAN": -0.09}, {"member": "cell 2, site 155", "note": "Its form leaves a lasting rearrangement of the film. Its form lies over another that a wider search found at its site. Its form is of a sort that in HSE06 is almost never as stable as charge +1, except in Ga-rich films with no In.", "r²SCAN": -0.05}, {"member": "cell 2, site 84", "note": "Its form is shallow in r²SCAN, and may ionise in a larger cell. Its form is of a sort that in HSE06 is almost never as stable as charge +1, except in Ga-rich films with no In.", "r²SCAN": -0.06}, {"member": "cell 3, site 115", "note": "Its form is shallow in r²SCAN, and may ionise in a larger cell. Its form is of a sort that in HSE06 is almost never as stable as charge +1, except in Ga-rich films with no In.", "r²SCAN": -0.05}, {"member": "cell 3, site 140", "note": "Its form is shallow in r²SCAN, and may ionise in a larger cell. Its form is of a sort that in HSE06 is almost never as stable as charge +1, except in Ga-rich films with no In.", "r²SCAN": -0.03}, {"member": "cell 3, site 146", "note": "Its form is shallow in r²SCAN, and may ionise in a larger cell. Its form leaves a lasting rearrangement of the film. Its form is of a sort that in HSE06 is almost never as stable as charge +1, except in Ga-rich films with no In. Its form relaxes to another structure in HSE06.", "r²SCAN": -0.25}, {"member": "cell 3, site 80", "note": "Its form is shallow in r²SCAN, and may ionise in a larger cell. Its form leaves a lasting rearrangement of the film. Its form is of a sort that in HSE06 is almost never as stable as charge +1, except in Ga-rich films with no In.", "r²SCAN": -0.04}, {"member": "cell 4, site 132", "note": "Its form leaves a lasting rearrangement of the film. Its form is of a sort that in HSE06 is almost never as stable as charge +1, except in Ga-rich films with no In. Its form relaxes to another structure in HSE06.", "r²SCAN": 0.0}, {"member": "cell 4, site 151", "note": "Its form is shallow in r²SCAN, and may ionise in a larger cell. Its form is of a sort that in HSE06 is almost never as stable as charge +1, except in Ga-rich films with no In. Its form relaxes to another structure in HSE06.", "r²SCAN": -0.16}, {"member": "cell 4, site 159", "note": "Its form leaves a lasting rearrangement of the film. Its form is of a sort that in HSE06 is almost never as stable as charge +1, except in Ga-rich films with no In. Its form relaxes to another structure in HSE06.", "r²SCAN": 0.19}, {"member": "cell 4, site 79", "note": "Its form is shallow in r²SCAN, and may ionise in a larger cell. Its form leaves a lasting rearrangement of the film. Its form is of a sort that in HSE06 is almost never as stable as charge +1, except in Ga-rich films with no In.", "r²SCAN": -0.29}, {"member": "cell 5, site 146", "note": "Its form is shallow in r²SCAN, and may ionise in a larger cell. Its form is of a sort that in HSE06 is almost never as stable as charge +1, except in Ga-rich films with no In.", "r²SCAN": -0.13}, {"member": "cell 5, site 170", "note": "Its form is shallow in r²SCAN, and may ionise in a larger cell. Its form lies over another that a wider search found at its site. Its form is of a sort that in HSE06 is almost never as stable as charge +1, except in Ga-rich films with no In.", "r²SCAN": -0.13}, {"member": "cell 5, site 77", "note": "Its form is shallow in r²SCAN, and may ionise in a larger cell. Its form leaves a lasting rearrangement of the film. Its form is of a sort that in HSE06 is almost never as stable as charge +1, except in Ga-rich films with no In.", "r²SCAN": 0.09}, {"member": "cell 5, site 92", "note": "Its form is of a sort that in HSE06 is almost never as stable as charge +1, except in Ga-rich films with no In.", "r²SCAN": -0.26}, {"member": "cell 6, site 108", "note": "Its form leaves a lasting rearrangement of the film. Its form is of a sort that in HSE06 is almost never as stable as charge +1, except in Ga-rich films with no In.", "r²SCAN": 0.07}, {"member": "cell 6, site 131", "note": "Its form leaves a lasting rearrangement of the film. Its form is of a sort that in HSE06 is almost never as stable as charge +1, except in Ga-rich films with no In.", "r²SCAN": 0.01}, {"member": "cell 6, site 140", "note": "Its form is shallow in r²SCAN, and may ionise in a larger cell. Its form is of a sort that in HSE06 is almost never as stable as charge +1, except in Ga-rich films with no In.", "r²SCAN": -0.12}, {"member": "cell 6, site 99", "note": "Its form is shallow in r²SCAN, and may ionise in a larger cell. Its form is of a sort that in HSE06 is almost never as stable as charge +1, except in Ga-rich films with no In.", "r²SCAN": -0.19}, {"member": "cell 7, site 111", "note": "Its form is of a sort that in HSE06 is almost never as stable as charge +1, except in Ga-rich films with no In.", "r²SCAN": -0.11}, {"member": "cell 7, site 149", "note": "Its form is shallow in r²SCAN, and may ionise in a larger cell. Its form lies over another that a wider search found at its site. Its form is of a sort that in HSE06 is almost never as stable as charge +1, except in Ga-rich films with no In.", "r²SCAN": -0.18}, {"member": "cell 7, site 149, from a search of the whole cell", "note": "Its form leaves a lasting rearrangement of the film. Its form is of a sort that in HSE06 is almost never as stable as charge +1, except in Ga-rich films with no In.", "r²SCAN": -0.11}, {"member": "cell 7, site 160", "note": "Its form leaves a lasting rearrangement of the film. Its form is of a sort that in HSE06 is almost never as stable as charge +1, except in Ga-rich films with no In. Its form relaxes to another structure in HSE06.", "r²SCAN": -0.08}, {"member": "cell 7, site 90", "note": "Its form leaves a lasting rearrangement of the film. Its form is of a sort that in HSE06 is almost never as stable as charge +1, except in Ga-rich films with no In.", "r²SCAN": 0.24}, {"member": "cell 8, site 120", "note": "Its form is shallow in r²SCAN, and may ionise in a larger cell. Its form is of a sort that in HSE06 is almost never as stable as charge +1, except in Ga-rich films with no In.", "r²SCAN": 0.01}, {"member": "cell 8, site 126", "note": "Its form leaves a lasting rearrangement of the film. Its form is of a sort that in HSE06 is almost never as stable as charge +1, except in Ga-rich films with no In.", "r²SCAN": -0.05}, {"member": "cell 8, site 147", "note": "Its form is shallow in r²SCAN, and may ionise in a larger cell. Its form leaves a lasting rearrangement of the film. Its form is of a sort that in HSE06 is almost never as stable as charge +1, except in Ga-rich films with no In.", "r²SCAN": -0.04}, {"member": "cell 8, site 152", "note": "Its form is shallow in r²SCAN, and may ionise in a larger cell. Its form lies over another that a wider search found at its site. Its form is of a sort that in HSE06 is almost never as stable as charge +1, except in Ga-rich films with no In.", "r²SCAN": 0.02}]}, {"quantity": "the change from the perfect film in the number of the cell's O other than a hydroxyl's with an initial-state shift of over +0.8 eV at charge −1 (with two electrons trapped on metals)", "methods_and_checks": ["Plane-wave PAW DFT in VASP 6.6.1, with the potentials In_d, Ga_d_GW, Zn, O and H, at 450 eV, in a periodic amorphous cell of about 72 metal atoms, made self-consistent at the one k-point (¼, ¼, ¼). Each run begins with a rough one in PBEsol, which in a charged cell gives a BRMIX warning, as it starts from neutral atoms. Every run is a single point at a structure that r²SCAN relaxed in our DFT code, in a cell that a learned potential had quenched. A defect's structure is a minimum from a search about one site. It needn't be the lowest there, nor its charge the stable one. The cell has one defect for about 100 O, and a uniform background cancels any charge. Its O are matched to the perfect film's by the least movement, which also names any vacant site, and a distance from the defect is from the nearest of that site and its H. r²SCAN and LAK are meta-GGAs, and HSE06 is a screened hybrid. A shift is a core electron's binding energy, as XPS sees it, less its element's mean in the perfect cell. An initial-state shift has no hole, and is that of the depth of r²SCAN's 1s level, for the metals too. A shift with the hole comes from the cost in total energy of taking an electron from one atom's O 1s, In 3d, Ga 2p or Zn 2p shell and out of the cell, while the valence electrons relax, without spin, and the atoms and the other core electrons are held. That cost less the 1s level's depth is set against its mean over eight O, or two atoms of that metal, drawn at random from the perfect cell, and the difference is added to the initial-state shift. A defect's cell is aligned with the perfect one on the levels of the half of the atoms that lie furthest from the defect. The atoms described are any hydroxyl's O, the nearest metal to any H on metal and, where electrons are trapped, the nearby metal or pair of metals whose spheres gain most s electrons in r²SCAN. Beside an H, those must also match the metals that hold the electrons in our DFT code. If that leaves no O or no metal, the most changed one is added, which is that within 4 Å whose 1s level the defect moves most, up or down. In, Ga and Zn count as bonded to O within 2.65, 2.35 and 2.5 Å, and to H within 2.45, 2.2 and 2.25, and H to O within 1.3. An initial-state shift can have the wrong sign beside a defect: in our first 450 or so defects, r²SCAN's hole added 0.4 to 1.0 eV at a hydroxyl, and took 0.3 to 1.0 eV from a metal with trapped electrons, 0.2 ± 0.1 from a hydride's metal and 0.1 ± 0.2 from an O beside a vacancy. Beside a charged defect that was alone, with no free carriers, the shifts would be roughly 0.2 eV higher for each positive charge and lower for each negative one, which can be 100% of them, and that isn't added. The few drawn atoms leave the zero of the shifts with a hole unsure by about 0.04 eV, or 8% of a shift of 0.5 eV. In five defects' cells, a cutoff of 600 eV or four k-points moved r²SCAN's shifts by at most 0.01 eV, or 2% of their mean size. Between gases, such shifts were within about 5% of those of PySCF with all electrons, though each metal had only two or three gases. No larger cell was tried, and no second code has repeated a film. Against hydroxyls' measured O 1s shifts in eight crystalline hydroxides and oxyhydroxides, r²SCAN's were 14% (0.16 eV) off on average, mostly too small, which passes our bar of 25%. LAK's and HSE06's were 12% off. In amorphous InGaZnO₄, ZnGa₂O₄ and ZnAl₂O₄, seven separations of O 1s from a metal's line, less the same in that metal's own oxide, were 92% (0.23 eV) off in r²SCAN, which misses that bar, though the sources themselves scatter by 0.1 to 0.3 eV. The shifts of metal–metal bonds in GaSe and InSe had the right sign and were 33% too small, but are too few for a test. No shift at a vacancy or a hydride was checked."], "members": [{"member": "cell 1, site 106", "note": "Its form is shallow in r²SCAN, and may ionise in a larger cell. Its form leaves a lasting rearrangement of the film. Its form is of a sort that in HSE06 is almost never as stable as charge +1, except in Ga-rich films with no In.", "r²SCAN": 0.0}, {"member": "cell 1, site 144", "note": "Its form leaves a lasting rearrangement of the film. Its form is of a sort that in HSE06 is almost never as stable as charge +1, except in Ga-rich films with no In.", "r²SCAN": 0.0}, {"member": "cell 1, site 74", "note": "Its form is of a sort that in HSE06 is almost never as stable as charge +1, except in Ga-rich films with no In.", "r²SCAN": 0.0}, {"member": "cell 1, site 85", "note": "Its form is shallow in r²SCAN, and may ionise in a larger cell. Its form lies over another that a wider search found at its site. Its form is of a sort that in HSE06 is almost never as stable as charge +1, except in Ga-rich films with no In.", "r²SCAN": 0.0}, {"member": "cell 2, site 107", "note": "Its form is shallow in r²SCAN, and may ionise in a larger cell. Its form is of a sort that in HSE06 is almost never as stable as charge +1, except in Ga-rich films with no In.", "r²SCAN": 0.0}, {"member": "cell 2, site 152", "note": "Its form is shallow in r²SCAN, and may ionise in a larger cell. Its form leaves a lasting rearrangement of the film. Its form is of a sort that in HSE06 is almost never as stable as charge +1, except in Ga-rich films with no In.", "r²SCAN": 0.0}, {"member": "cell 2, site 155", "note": "Its form leaves a lasting rearrangement of the film. Its form lies over another that a wider search found at its site. Its form is of a sort that in HSE06 is almost never as stable as charge +1, except in Ga-rich films with no In.", "r²SCAN": 0.0}, {"member": "cell 2, site 84", "note": "Its form is shallow in r²SCAN, and may ionise in a larger cell. Its form is of a sort that in HSE06 is almost never as stable as charge +1, except in Ga-rich films with no In.", "r²SCAN": 0.0}, {"member": "cell 3, site 115", "note": "Its form is shallow in r²SCAN, and may ionise in a larger cell. Its form is of a sort that in HSE06 is almost never as stable as charge +1, except in Ga-rich films with no In.", "r²SCAN": 0.0}, {"member": "cell 3, site 140", "note": "Its form is shallow in r²SCAN, and may ionise in a larger cell. Its form is of a sort that in HSE06 is almost never as stable as charge +1, except in Ga-rich films with no In.", "r²SCAN": 0.0}, {"member": "cell 3, site 146", "note": "Its form is shallow in r²SCAN, and may ionise in a larger cell. Its form leaves a lasting rearrangement of the film. Its form is of a sort that in HSE06 is almost never as stable as charge +1, except in Ga-rich films with no In. Its form relaxes to another structure in HSE06.", "r²SCAN": 0.0}, {"member": "cell 3, site 80", "note": "Its form is shallow in r²SCAN, and may ionise in a larger cell. Its form leaves a lasting rearrangement of the film. Its form is of a sort that in HSE06 is almost never as stable as charge +1, except in Ga-rich films with no In.", "r²SCAN": 0.0}, {"member": "cell 4, site 132", "note": "Its form leaves a lasting rearrangement of the film. Its form is of a sort that in HSE06 is almost never as stable as charge +1, except in Ga-rich films with no In. Its form relaxes to another structure in HSE06.", "r²SCAN": 1.0}, {"member": "cell 4, site 151", "note": "Its form is shallow in r²SCAN, and may ionise in a larger cell. Its form is of a sort that in HSE06 is almost never as stable as charge +1, except in Ga-rich films with no In. Its form relaxes to another structure in HSE06.", "r²SCAN": 1.0}, {"member": "cell 4, site 159", "note": "Its form leaves a lasting rearrangement of the film. Its form is of a sort that in HSE06 is almost never as stable as charge +1, except in Ga-rich films with no In. Its form relaxes to another structure in HSE06.", "r²SCAN": 0.0}, {"member": "cell 4, site 79", "note": "Its form is shallow in r²SCAN, and may ionise in a larger cell. Its form leaves a lasting rearrangement of the film. Its form is of a sort that in HSE06 is almost never as stable as charge +1, except in Ga-rich films with no In.", "r²SCAN": -1.0}, {"member": "cell 5, site 146", "note": "Its form is shallow in r²SCAN, and may ionise in a larger cell. Its form is of a sort that in HSE06 is almost never as stable as charge +1, except in Ga-rich films with no In.", "r²SCAN": 0.0}, {"member": "cell 5, site 170", "note": "Its form is shallow in r²SCAN, and may ionise in a larger cell. Its form lies over another that a wider search found at its site. Its form is of a sort that in HSE06 is almost never as stable as charge +1, except in Ga-rich films with no In.", "r²SCAN": 1.0}, {"member": "cell 5, site 77", "note": "Its form is shallow in r²SCAN, and may ionise in a larger cell. Its form leaves a lasting rearrangement of the film. Its form is of a sort that in HSE06 is almost never as stable as charge +1, except in Ga-rich films with no In.", "r²SCAN": 1.0}, {"member": "cell 5, site 92", "note": "Its form is of a sort that in HSE06 is almost never as stable as charge +1, except in Ga-rich films with no In.", "r²SCAN": 0.0}, {"member": "cell 6, site 108", "note": "Its form leaves a lasting rearrangement of the film. Its form is of a sort that in HSE06 is almost never as stable as charge +1, except in Ga-rich films with no In.", "r²SCAN": -1.0}, {"member": "cell 6, site 131", "note": "Its form leaves a lasting rearrangement of the film. Its form is of a sort that in HSE06 is almost never as stable as charge +1, except in Ga-rich films with no In.", "r²SCAN": 0.0}, {"member": "cell 6, site 140", "note": "Its form is shallow in r²SCAN, and may ionise in a larger cell. Its form is of a sort that in HSE06 is almost never as stable as charge +1, except in Ga-rich films with no In.", "r²SCAN": 0.0}, {"member": "cell 6, site 99", "note": "Its form is shallow in r²SCAN, and may ionise in a larger cell. Its form is of a sort that in HSE06 is almost never as stable as charge +1, except in Ga-rich films with no In.", "r²SCAN": 1.0}, {"member": "cell 7, site 111", "note": "Its form is of a sort that in HSE06 is almost never as stable as charge +1, except in Ga-rich films with no In.", "r²SCAN": 1.0}, {"member": "cell 7, site 149", "note": "Its form is shallow in r²SCAN, and may ionise in a larger cell. Its form lies over another that a wider search found at its site. Its form is of a sort that in HSE06 is almost never as stable as charge +1, except in Ga-rich films with no In.", "r²SCAN": 0.0}, {"member": "cell 7, site 149, from a search of the whole cell", "note": "Its form leaves a lasting rearrangement of the film. Its form is of a sort that in HSE06 is almost never as stable as charge +1, except in Ga-rich films with no In.", "r²SCAN": 0.0}, {"member": "cell 7, site 160", "note": "Its form leaves a lasting rearrangement of the film. Its form is of a sort that in HSE06 is almost never as stable as charge +1, except in Ga-rich films with no In. Its form relaxes to another structure in HSE06.", "r²SCAN": -2.0}, {"member": "cell 7, site 90", "note": "Its form leaves a lasting rearrangement of the film. Its form is of a sort that in HSE06 is almost never as stable as charge +1, except in Ga-rich films with no In.", "r²SCAN": -1.0}, {"member": "cell 8, site 120", "note": "Its form is shallow in r²SCAN, and may ionise in a larger cell. Its form is of a sort that in HSE06 is almost never as stable as charge +1, except in Ga-rich films with no In.", "r²SCAN": -1.0}, {"member": "cell 8, site 126", "note": "Its form leaves a lasting rearrangement of the film. Its form is of a sort that in HSE06 is almost never as stable as charge +1, except in Ga-rich films with no In.", "r²SCAN": -2.0}, {"member": "cell 8, site 147", "note": "Its form is shallow in r²SCAN, and may ionise in a larger cell. Its form leaves a lasting rearrangement of the film. Its form is of a sort that in HSE06 is almost never as stable as charge +1, except in Ga-rich films with no In.", "r²SCAN": -1.0}, {"member": "cell 8, site 152", "note": "Its form is shallow in r²SCAN, and may ionise in a larger cell. Its form lies over another that a wider search found at its site. Its form is of a sort that in HSE06 is almost never as stable as charge +1, except in Ga-rich films with no In.", "r²SCAN": 0.0}]}, {"quantity": "the change from the perfect film in the mean initial-state shift of the O other than a hydroxyl's within 4 Å of the defect at charge +1, in eV", "methods_and_checks": ["Plane-wave PAW DFT in VASP 6.6.1, with the potentials In_d, Ga_d_GW, Zn, O and H, at 450 eV, in a periodic amorphous cell of about 72 metal atoms, made self-consistent at the one k-point (¼, ¼, ¼). Each run begins with a rough one in PBEsol, which in a charged cell gives a BRMIX warning, as it starts from neutral atoms. Every run is a single point at a structure that r²SCAN relaxed in our DFT code, in a cell that a learned potential had quenched. A defect's structure is a minimum from a search about one site. It needn't be the lowest there, nor its charge the stable one. The cell has one defect for about 100 O, and a uniform background cancels any charge. Its O are matched to the perfect film's by the least movement, which also names any vacant site, and a distance from the defect is from the nearest of that site and its H. r²SCAN and LAK are meta-GGAs, and HSE06 is a screened hybrid. A shift is a core electron's binding energy, as XPS sees it, less its element's mean in the perfect cell. An initial-state shift has no hole, and is that of the depth of r²SCAN's 1s level, for the metals too. A shift with the hole comes from the cost in total energy of taking an electron from one atom's O 1s, In 3d, Ga 2p or Zn 2p shell and out of the cell, while the valence electrons relax, without spin, and the atoms and the other core electrons are held. That cost less the 1s level's depth is set against its mean over eight O, or two atoms of that metal, drawn at random from the perfect cell, and the difference is added to the initial-state shift. A defect's cell is aligned with the perfect one on the levels of the half of the atoms that lie furthest from the defect. The atoms described are any hydroxyl's O, the nearest metal to any H on metal and, where electrons are trapped, the nearby metal or pair of metals whose spheres gain most s electrons in r²SCAN. Beside an H, those must also match the metals that hold the electrons in our DFT code. If that leaves no O or no metal, the most changed one is added, which is that within 4 Å whose 1s level the defect moves most, up or down. In, Ga and Zn count as bonded to O within 2.65, 2.35 and 2.5 Å, and to H within 2.45, 2.2 and 2.25, and H to O within 1.3. An initial-state shift can have the wrong sign beside a defect: in our first 450 or so defects, r²SCAN's hole added 0.4 to 1.0 eV at a hydroxyl, and took 0.3 to 1.0 eV from a metal with trapped electrons, 0.2 ± 0.1 from a hydride's metal and 0.1 ± 0.2 from an O beside a vacancy. Beside a charged defect that was alone, with no free carriers, the shifts would be roughly 0.2 eV higher for each positive charge and lower for each negative one, which can be 100% of them, and that isn't added. The few drawn atoms leave the zero of the shifts with a hole unsure by about 0.04 eV, or 8% of a shift of 0.5 eV. In five defects' cells, a cutoff of 600 eV or four k-points moved r²SCAN's shifts by at most 0.01 eV, or 2% of their mean size. Between gases, such shifts were within about 5% of those of PySCF with all electrons, though each metal had only two or three gases. No larger cell was tried, and no second code has repeated a film. Against hydroxyls' measured O 1s shifts in eight crystalline hydroxides and oxyhydroxides, r²SCAN's were 14% (0.16 eV) off on average, mostly too small, which passes our bar of 25%. LAK's and HSE06's were 12% off. In amorphous InGaZnO₄, ZnGa₂O₄ and ZnAl₂O₄, seven separations of O 1s from a metal's line, less the same in that metal's own oxide, were 92% (0.23 eV) off in r²SCAN, which misses that bar, though the sources themselves scatter by 0.1 to 0.3 eV. The shifts of metal–metal bonds in GaSe and InSe had the right sign and were 33% too small, but are too few for a test. No shift at a vacancy or a hydride was checked."], "members": [{"member": "cell 1, site 106", "r²SCAN": 0.17}, {"member": "cell 1, site 144", "r²SCAN": 0.11}, {"member": "cell 1, site 74", "r²SCAN": 0.19}, {"member": "cell 1, site 85", "r²SCAN": 0.11}, {"member": "cell 2, site 107", "r²SCAN": 0.08}, {"member": "cell 2, site 152", "note": "Its form leaves a lasting rearrangement of the film.", "r²SCAN": -0.03}, {"member": "cell 2, site 155", "r²SCAN": 0.09}, {"member": "cell 2, site 84", "note": "Its form leaves a lasting rearrangement of the film.", "r²SCAN": -0.15}, {"member": "cell 3, site 115", "r²SCAN": 0.07}, {"member": "cell 3, site 140", "r²SCAN": 0.14}, {"member": "cell 3, site 146", "r²SCAN": 0.01}, {"member": "cell 3, site 80", "r²SCAN": 0.13}, {"member": "cell 4, site 132", "r²SCAN": 0.08}, {"member": "cell 4, site 151", "r²SCAN": 0.08}, {"member": "cell 4, site 159", "r²SCAN": 0.08}, {"member": "cell 4, site 79", "note": "Its form relaxes to another structure in HSE06.", "r²SCAN": 0.16}, {"member": "cell 5, site 146", "r²SCAN": 0.12}, {"member": "cell 5, site 170", "r²SCAN": 0.14}, {"member": "cell 5, site 77", "r²SCAN": 0.14}, {"member": "cell 5, site 92", "r²SCAN": 0.14}, {"member": "cell 6, site 108", "note": "Its form leaves a lasting rearrangement of the film.", "r²SCAN": 0.13}, {"member": "cell 6, site 131", "note": "Its form lies over another that a wider search found at its site.", "r²SCAN": -0.01}, {"member": "cell 6, site 140", "r²SCAN": 0.09}, {"member": "cell 6, site 99", "r²SCAN": -0.05}, {"member": "cell 7, site 111", "r²SCAN": 0.16}, {"member": "cell 7, site 149", "note": "Its form lies over another that a wider search found at its site.", "r²SCAN": 0.09}, {"member": "cell 7, site 149, from a later search", "note": "Its form leaves a lasting rearrangement of the film.", "r²SCAN": -0.16}, {"member": "cell 7, site 160", "r²SCAN": 0.07}, {"member": "cell 7, site 90", "note": "Its form lies over another that a wider search found at its site.", "r²SCAN": 0.1}, {"member": "cell 8, site 120", "note": "Its form leaves a lasting rearrangement of the film. Its form lies over another that a wider search found at its site.", "r²SCAN": 0.04}, {"member": "cell 8, site 126", "note": "Its form leaves a lasting rearrangement of the film.", "r²SCAN": 0.09}, {"member": "cell 8, site 147", "r²SCAN": 0.11}, {"member": "cell 8, site 152", "note": "Its form leaves a lasting rearrangement of the film.", "r²SCAN": 0.07}]}, {"quantity": "the change from the perfect film in the number of the cell's O other than a hydroxyl's with an initial-state shift of over +0.8 eV at charge +1", "methods_and_checks": ["Plane-wave PAW DFT in VASP 6.6.1, with the potentials In_d, Ga_d_GW, Zn, O and H, at 450 eV, in a periodic amorphous cell of about 72 metal atoms, made self-consistent at the one k-point (¼, ¼, ¼). Each run begins with a rough one in PBEsol, which in a charged cell gives a BRMIX warning, as it starts from neutral atoms. Every run is a single point at a structure that r²SCAN relaxed in our DFT code, in a cell that a learned potential had quenched. A defect's structure is a minimum from a search about one site. It needn't be the lowest there, nor its charge the stable one. The cell has one defect for about 100 O, and a uniform background cancels any charge. Its O are matched to the perfect film's by the least movement, which also names any vacant site, and a distance from the defect is from the nearest of that site and its H. r²SCAN and LAK are meta-GGAs, and HSE06 is a screened hybrid. A shift is a core electron's binding energy, as XPS sees it, less its element's mean in the perfect cell. An initial-state shift has no hole, and is that of the depth of r²SCAN's 1s level, for the metals too. A shift with the hole comes from the cost in total energy of taking an electron from one atom's O 1s, In 3d, Ga 2p or Zn 2p shell and out of the cell, while the valence electrons relax, without spin, and the atoms and the other core electrons are held. That cost less the 1s level's depth is set against its mean over eight O, or two atoms of that metal, drawn at random from the perfect cell, and the difference is added to the initial-state shift. A defect's cell is aligned with the perfect one on the levels of the half of the atoms that lie furthest from the defect. The atoms described are any hydroxyl's O, the nearest metal to any H on metal and, where electrons are trapped, the nearby metal or pair of metals whose spheres gain most s electrons in r²SCAN. Beside an H, those must also match the metals that hold the electrons in our DFT code. If that leaves no O or no metal, the most changed one is added, which is that within 4 Å whose 1s level the defect moves most, up or down. In, Ga and Zn count as bonded to O within 2.65, 2.35 and 2.5 Å, and to H within 2.45, 2.2 and 2.25, and H to O within 1.3. An initial-state shift can have the wrong sign beside a defect: in our first 450 or so defects, r²SCAN's hole added 0.4 to 1.0 eV at a hydroxyl, and took 0.3 to 1.0 eV from a metal with trapped electrons, 0.2 ± 0.1 from a hydride's metal and 0.1 ± 0.2 from an O beside a vacancy. Beside a charged defect that was alone, with no free carriers, the shifts would be roughly 0.2 eV higher for each positive charge and lower for each negative one, which can be 100% of them, and that isn't added. The few drawn atoms leave the zero of the shifts with a hole unsure by about 0.04 eV, or 8% of a shift of 0.5 eV. In five defects' cells, a cutoff of 600 eV or four k-points moved r²SCAN's shifts by at most 0.01 eV, or 2% of their mean size. Between gases, such shifts were within about 5% of those of PySCF with all electrons, though each metal had only two or three gases. No larger cell was tried, and no second code has repeated a film. Against hydroxyls' measured O 1s shifts in eight crystalline hydroxides and oxyhydroxides, r²SCAN's were 14% (0.16 eV) off on average, mostly too small, which passes our bar of 25%. LAK's and HSE06's were 12% off. In amorphous InGaZnO₄, ZnGa₂O₄ and ZnAl₂O₄, seven separations of O 1s from a metal's line, less the same in that metal's own oxide, were 92% (0.23 eV) off in r²SCAN, which misses that bar, though the sources themselves scatter by 0.1 to 0.3 eV. The shifts of metal–metal bonds in GaSe and InSe had the right sign and were 33% too small, but are too few for a test. No shift at a vacancy or a hydride was checked."], "members": [{"member": "cell 1, site 106", "r²SCAN": 0.0}, {"member": "cell 1, site 144", "r²SCAN": 0.0}, {"member": "cell 1, site 74", "r²SCAN": 0.0}, {"member": "cell 1, site 85", "r²SCAN": 0.0}, {"member": "cell 2, site 107", "r²SCAN": 0.0}, {"member": "cell 2, site 152", "note": "Its form leaves a lasting rearrangement of the film.", "r²SCAN": 0.0}, {"member": "cell 2, site 155", "r²SCAN": 0.0}, {"member": "cell 2, site 84", "note": "Its form leaves a lasting rearrangement of the film.", "r²SCAN": 1.0}, {"member": "cell 3, site 115", "r²SCAN": 0.0}, {"member": "cell 3, site 140", "r²SCAN": 0.0}, {"member": "cell 3, site 146", "r²SCAN": 0.0}, {"member": "cell 3, site 80", "r²SCAN": 1.0}, {"member": "cell 4, site 132", "r²SCAN": 0.0}, {"member": "cell 4, site 151", "r²SCAN": -1.0}, {"member": "cell 4, site 159", "r²SCAN": 0.0}, {"member": "cell 4, site 79", "note": "Its form relaxes to another structure in HSE06.", "r²SCAN": -1.0}, {"member": "cell 5, site 146", "r²SCAN": 2.0}, {"member": "cell 5, site 170", "r²SCAN": 1.0}, {"member": "cell 5, site 77", "r²SCAN": 0.0}, {"member": "cell 5, site 92", "r²SCAN": 1.0}, {"member": "cell 6, site 108", "note": "Its form leaves a lasting rearrangement of the film.", "r²SCAN": 0.0}, {"member": "cell 6, site 131", "note": "Its form lies over another that a wider search found at its site.", "r²SCAN": 0.0}, {"member": "cell 6, site 140", "r²SCAN": 0.0}, {"member": "cell 6, site 99", "r²SCAN": -1.0}, {"member": "cell 7, site 111", "r²SCAN": 1.0}, {"member": "cell 7, site 149", "note": "Its form lies over another that a wider search found at its site.", "r²SCAN": 1.0}, {"member": "cell 7, site 149, from a later search", "note": "Its form leaves a lasting rearrangement of the film.", "r²SCAN": -1.0}, {"member": "cell 7, site 160", "r²SCAN": 1.0}, {"member": "cell 7, site 90", "note": "Its form lies over another that a wider search found at its site.", "r²SCAN": 0.0}, {"member": "cell 8, site 120", "note": "Its form leaves a lasting rearrangement of the film. Its form lies over another that a wider search found at its site.", "r²SCAN": -1.0}, {"member": "cell 8, site 126", "note": "Its form leaves a lasting rearrangement of the film.", "r²SCAN": 0.0}, {"member": "cell 8, site 147", "r²SCAN": 1.0}, {"member": "cell 8, site 152", "note": "Its form leaves a lasting rearrangement of the film.", "r²SCAN": 0.0}]}, {"quantity": "the In 3d shift of a metal with a share of the trapped electrons at charge −1 (with two electrons trapped on metals), with the hole, in eV", "methods_and_checks": ["Plane-wave PAW DFT in VASP 6.6.1, with the potentials In_d, Ga_d_GW, Zn, O and H, at 450 eV, in a periodic amorphous cell of about 72 metal atoms, made self-consistent at the one k-point (¼, ¼, ¼). Each run begins with a rough one in PBEsol, which in a charged cell gives a BRMIX warning, as it starts from neutral atoms. Every run is a single point at a structure that r²SCAN relaxed in our DFT code, in a cell that a learned potential had quenched. A defect's structure is a minimum from a search about one site. It needn't be the lowest there, nor its charge the stable one. The cell has one defect for about 100 O, and a uniform background cancels any charge. Its O are matched to the perfect film's by the least movement, which also names any vacant site, and a distance from the defect is from the nearest of that site and its H. r²SCAN and LAK are meta-GGAs, and HSE06 is a screened hybrid. A shift is a core electron's binding energy, as XPS sees it, less its element's mean in the perfect cell. An initial-state shift has no hole, and is that of the depth of r²SCAN's 1s level, for the metals too. A shift with the hole comes from the cost in total energy of taking an electron from one atom's O 1s, In 3d, Ga 2p or Zn 2p shell and out of the cell, while the valence electrons relax, without spin, and the atoms and the other core electrons are held. That cost less the 1s level's depth is set against its mean over eight O, or two atoms of that metal, drawn at random from the perfect cell, and the difference is added to the initial-state shift. A defect's cell is aligned with the perfect one on the levels of the half of the atoms that lie furthest from the defect. The atoms described are any hydroxyl's O, the nearest metal to any H on metal and, where electrons are trapped, the nearby metal or pair of metals whose spheres gain most s electrons in r²SCAN. Beside an H, those must also match the metals that hold the electrons in our DFT code. If that leaves no O or no metal, the most changed one is added, which is that within 4 Å whose 1s level the defect moves most, up or down. In, Ga and Zn count as bonded to O within 2.65, 2.35 and 2.5 Å, and to H within 2.45, 2.2 and 2.25, and H to O within 1.3. An initial-state shift can have the wrong sign beside a defect: in our first 450 or so defects, r²SCAN's hole added 0.4 to 1.0 eV at a hydroxyl, and took 0.3 to 1.0 eV from a metal with trapped electrons, 0.2 ± 0.1 from a hydride's metal and 0.1 ± 0.2 from an O beside a vacancy. Beside a charged defect that was alone, with no free carriers, the shifts would be roughly 0.2 eV higher for each positive charge and lower for each negative one, which can be 100% of them, and that isn't added. The few drawn atoms leave the zero of the shifts with a hole unsure by about 0.04 eV, or 8% of a shift of 0.5 eV. In five defects' cells, a cutoff of 600 eV or four k-points moved r²SCAN's shifts by at most 0.01 eV, or 2% of their mean size. Between gases, such shifts were within about 5% of those of PySCF with all electrons, though each metal had only two or three gases. No larger cell was tried, and no second code has repeated a film. Against hydroxyls' measured O 1s shifts in eight crystalline hydroxides and oxyhydroxides, r²SCAN's were 14% (0.16 eV) off on average, mostly too small, which passes our bar of 25%. LAK's and HSE06's were 12% off. In amorphous InGaZnO₄, ZnGa₂O₄ and ZnAl₂O₄, seven separations of O 1s from a metal's line, less the same in that metal's own oxide, were 92% (0.23 eV) off in r²SCAN, which misses that bar, though the sources themselves scatter by 0.1 to 0.3 eV. The shifts of metal–metal bonds in GaSe and InSe had the right sign and were 33% too small, but are too few for a test. No shift at a vacancy or a hydride was checked."], "members": [{"member": "cell 1, site 106, In 13 (3 O)", "note": "Its form is shallow in r²SCAN, and may ionise in a larger cell. Its form leaves a lasting rearrangement of the film. Its form is of a sort that in HSE06 is almost never as stable as charge +1, except in Ga-rich films with no In.", "r²SCAN": -0.49, "LAK": -0.49, "HSE06": -0.59}, {"member": "cell 1, site 144, In 1 (3 O)", "note": "Its form leaves a lasting rearrangement of the film. Its form is of a sort that in HSE06 is almost never as stable as charge +1, except in Ga-rich films with no In.", "r²SCAN": 0.0, "LAK": 0.02, "HSE06": -0.03}, {"member": "cell 1, site 74, In 21 (3 O)", "note": "Its form is of a sort that in HSE06 is almost never as stable as charge +1, except in Ga-rich films with no In.", "r²SCAN": -0.4, "LAK": -0.4, "HSE06": -0.43}, {"member": "cell 1, site 85, In 19 (4 O)", "note": "Its form is shallow in r²SCAN, and may ionise in a larger cell. Its form lies over another that a wider search found at its site. Its form is of a sort that in HSE06 is almost never as stable as charge +1, except in Ga-rich films with no In.", "r²SCAN": -0.6, "LAK": -0.64, "HSE06": -0.66}, {"member": "cell 1, site 85, In 23 (4 O)", "note": "Its form is shallow in r²SCAN, and may ionise in a larger cell. Its form lies over another that a wider search found at its site. Its form is of a sort that in HSE06 is almost never as stable as charge +1, except in Ga-rich films with no In.", "r²SCAN": -0.31, "LAK": -0.28, "HSE06": -0.36}, {"member": "cell 2, site 107, In 23 (5 O)", "note": "Its form is shallow in r²SCAN, and may ionise in a larger cell. Its form is of a sort that in HSE06 is almost never as stable as charge +1, except in Ga-rich films with no In.", "r²SCAN": -0.78, "LAK": -0.82, "HSE06": -0.87}, {"member": "cell 2, site 107, In 4 (4 O)", "note": "Its form is shallow in r²SCAN, and may ionise in a larger cell. Its form is of a sort that in HSE06 is almost never as stable as charge +1, except in Ga-rich films with no In.", "r²SCAN": -0.67, "LAK": -0.69, "HSE06": -0.74}, {"member": "cell 2, site 152, In 16 (5 O)", "note": "Its form is shallow in r²SCAN, and may ionise in a larger cell. Its form leaves a lasting rearrangement of the film. Its form is of a sort that in HSE06 is almost never as stable as charge +1, except in Ga-rich films with no In.", "r²SCAN": -0.44, "LAK": -0.44, "HSE06": -0.5}, {"member": "cell 2, site 152, In 28 (5 O)", "note": "Its form is shallow in r²SCAN, and may ionise in a larger cell. Its form leaves a lasting rearrangement of the film. Its form is of a sort that in HSE06 is almost never as stable as charge +1, except in Ga-rich films with no In.", "r²SCAN": -0.35, "LAK": -0.35, "HSE06": -0.4}, {"member": "cell 2, site 155, In 23 (4 O)", "note": "Its form leaves a lasting rearrangement of the film. Its form lies over another that a wider search found at its site. Its form is of a sort that in HSE06 is almost never as stable as charge +1, except in Ga-rich films with no In.", "r²SCAN": -0.03, "LAK": -0.02, "HSE06": -0.04}, {"member": "cell 2, site 155, In 4 (4 O)", "note": "Its form leaves a lasting rearrangement of the film. Its form lies over another that a wider search found at its site. Its form is of a sort that in HSE06 is almost never as stable as charge +1, except in Ga-rich films with no In.", "r²SCAN": -0.36, "LAK": -0.41, "HSE06": -0.38}, {"member": "cell 2, site 84, In 23 (4 O)", "note": "Its form is shallow in r²SCAN, and may ionise in a larger cell. Its form is of a sort that in HSE06 is almost never as stable as charge +1, except in Ga-rich films with no In.", "r²SCAN": -0.71, "LAK": -0.74, "HSE06": -0.8}, {"member": "cell 2, site 84, In 4 (4 O)", "note": "Its form is shallow in r²SCAN, and may ionise in a larger cell. Its form is of a sort that in HSE06 is almost never as stable as charge +1, except in Ga-rich films with no In.", "r²SCAN": -0.73, "LAK": -0.78, "HSE06": -0.81}, {"member": "cell 3, site 115, In 13 (4 O)", "note": "Its form is shallow in r²SCAN, and may ionise in a larger cell. Its form is of a sort that in HSE06 is almost never as stable as charge +1, except in Ga-rich films with no In.", "r²SCAN": -0.73, "LAK": -0.8, "HSE06": -0.94}, {"member": "cell 3, site 140, In 14 (4 O)", "note": "Its form is shallow in r²SCAN, and may ionise in a larger cell. Its form is of a sort that in HSE06 is almost never as stable as charge +1, except in Ga-rich films with no In.", "r²SCAN": -0.47, "LAK": -0.5, "HSE06": -0.61}, {"member": "cell 3, site 146, In 13 (4 O)", "note": "Its form is shallow in r²SCAN, and may ionise in a larger cell. Its form leaves a lasting rearrangement of the film. Its form is of a sort that in HSE06 is almost never as stable as charge +1, except in Ga-rich films with no In. Its form relaxes to another structure in HSE06.", "r²SCAN": -0.53, "LAK": -0.58, "HSE06": -0.66}, {"member": "cell 3, site 80, In 24 (5 O)", "note": "Its form is shallow in r²SCAN, and may ionise in a larger cell. Its form leaves a lasting rearrangement of the film. Its form is of a sort that in HSE06 is almost never as stable as charge +1, except in Ga-rich films with no In.", "r²SCAN": -0.44, "LAK": -0.49, "HSE06": -0.55}, {"member": "cell 4, site 132, In 30 (3 O)", "note": "Its form leaves a lasting rearrangement of the film. Its form is of a sort that in HSE06 is almost never as stable as charge +1, except in Ga-rich films with no In. Its form relaxes to another structure in HSE06.", "r²SCAN": 0.04, "LAK": 0.0, "HSE06": 0.03}, {"member": "cell 4, site 132, In 33 (4 O)", "note": "Its form leaves a lasting rearrangement of the film. Its form is of a sort that in HSE06 is almost never as stable as charge +1, except in Ga-rich films with no In. Its form relaxes to another structure in HSE06.", "r²SCAN": -0.2, "LAK": -0.26, "HSE06": -0.25}, {"member": "cell 4, site 151, In 11 (4 O)", "note": "Its form is shallow in r²SCAN, and may ionise in a larger cell. Its form is of a sort that in HSE06 is almost never as stable as charge +1, except in Ga-rich films with no In. Its form relaxes to another structure in HSE06.", "r²SCAN": -0.34, "LAK": -0.38, "HSE06": -0.41}, {"member": "cell 4, site 151, In 33 (4 O)", "note": "Its form is shallow in r²SCAN, and may ionise in a larger cell. Its form is of a sort that in HSE06 is almost never as stable as charge +1, except in Ga-rich films with no In. Its form relaxes to another structure in HSE06.", "r²SCAN": -0.46, "LAK": -0.51, "HSE06": -0.52}, {"member": "cell 4, site 159, In 1 (3 O)", "note": "Its form leaves a lasting rearrangement of the film. Its form is of a sort that in HSE06 is almost never as stable as charge +1, except in Ga-rich films with no In. Its form relaxes to another structure in HSE06.", "r²SCAN": -0.31, "LAK": -0.31, "HSE06": -0.37}, {"member": "cell 4, site 79, In 1 (3 O)", "note": "Its form is shallow in r²SCAN, and may ionise in a larger cell. Its form leaves a lasting rearrangement of the film. Its form is of a sort that in HSE06 is almost never as stable as charge +1, except in Ga-rich films with no In.", "r²SCAN": -0.88, "LAK": -0.95, "HSE06": -0.97}, {"member": "cell 5, site 146, In 9 (5 O)", "note": "Its form is shallow in r²SCAN, and may ionise in a larger cell. Its form is of a sort that in HSE06 is almost never as stable as charge +1, except in Ga-rich films with no In.", "r²SCAN": -0.96, "LAK": -1.0, "HSE06": -1.13}, {"member": "cell 5, site 170, In 27 (5 O)", "note": "Its form is shallow in r²SCAN, and may ionise in a larger cell. Its form lies over another that a wider search found at its site. Its form is of a sort that in HSE06 is almost never as stable as charge +1, except in Ga-rich films with no In.", "r²SCAN": -0.25, "LAK": -0.24, "HSE06": -0.31}, {"member": "cell 5, site 77, In 13 (5 O)", "note": "Its form is shallow in r²SCAN, and may ionise in a larger cell. Its form leaves a lasting rearrangement of the film. Its form is of a sort that in HSE06 is almost never as stable as charge +1, except in Ga-rich films with no In.", "r²SCAN": -0.03, "LAK": -0.07, "HSE06": -0.08}, {"member": "cell 5, site 77, In 26 (4 O)", "note": "Its form is shallow in r²SCAN, and may ionise in a larger cell. Its form leaves a lasting rearrangement of the film. Its form is of a sort that in HSE06 is almost never as stable as charge +1, except in Ga-rich films with no In.", "r²SCAN": -0.43, "LAK": -0.48, "HSE06": -0.48}, {"member": "cell 6, site 108, In 35 (3 O)", "note": "Its form leaves a lasting rearrangement of the film. Its form is of a sort that in HSE06 is almost never as stable as charge +1, except in Ga-rich films with no In.", "r²SCAN": -0.17, "LAK": -0.16, "HSE06": -0.19}, {"member": "cell 6, site 131, In 10 (4 O)", "note": "Its form leaves a lasting rearrangement of the film. Its form is of a sort that in HSE06 is almost never as stable as charge +1, except in Ga-rich films with no In.", "r²SCAN": 0.18, "LAK": 0.18, "HSE06": 0.18}, {"member": "cell 6, site 131, In 32 (3 O)", "note": "Its form leaves a lasting rearrangement of the film. Its form is of a sort that in HSE06 is almost never as stable as charge +1, except in Ga-rich films with no In.", "r²SCAN": -0.14, "LAK": -0.13, "HSE06": -0.16}, {"member": "cell 6, site 140, In 35 (4 O)", "note": "Its form is shallow in r²SCAN, and may ionise in a larger cell. Its form is of a sort that in HSE06 is almost never as stable as charge +1, except in Ga-rich films with no In.", "r²SCAN": -0.3, "LAK": -0.31, "HSE06": -0.36}, {"member": "cell 6, site 99, In 17 (4 O)", "note": "Its form is shallow in r²SCAN, and may ionise in a larger cell. Its form is of a sort that in HSE06 is almost never as stable as charge +1, except in Ga-rich films with no In.", "r²SCAN": -0.24, "LAK": -0.23, "HSE06": -0.31}, {"member": "cell 6, site 99, In 33 (4 O)", "note": "Its form is shallow in r²SCAN, and may ionise in a larger cell. Its form is of a sort that in HSE06 is almost never as stable as charge +1, except in Ga-rich films with no In.", "r²SCAN": -0.12, "LAK": -0.15, "HSE06": -0.18}, {"member": "cell 7, site 111, In 3 (4 O)", "note": "Its form is of a sort that in HSE06 is almost never as stable as charge +1, except in Ga-rich films with no In.", "r²SCAN": -0.26, "LAK": -0.23, "HSE06": -0.33}, {"member": "cell 7, site 149, In 19 (3 O)", "note": "Its form is shallow in r²SCAN, and may ionise in a larger cell. Its form lies over another that a wider search found at its site. Its form is of a sort that in HSE06 is almost never as stable as charge +1, except in Ga-rich films with no In.", "r²SCAN": -0.35, "LAK": -0.33, "HSE06": -0.4}, {"member": "cell 7, site 149, from a search of the whole cell, In 18 (5 O)", "note": "Its form leaves a lasting rearrangement of the film. Its form is of a sort that in HSE06 is almost never as stable as charge +1, except in Ga-rich films with no In.", "r²SCAN": -0.48, "LAK": -0.52, "HSE06": -0.55}, {"member": "cell 7, site 149, from a search of the whole cell, In 19 (4 O)", "note": "Its form leaves a lasting rearrangement of the film. Its form is of a sort that in HSE06 is almost never as stable as charge +1, except in Ga-rich films with no In.", "r²SCAN": -0.48, "LAK": -0.49, "HSE06": -0.53}, {"member": "cell 7, site 160, In 19 (4 O)", "note": "Its form leaves a lasting rearrangement of the film. Its form is of a sort that in HSE06 is almost never as stable as charge +1, except in Ga-rich films with no In. Its form relaxes to another structure in HSE06.", "r²SCAN": 0.18, "LAK": 0.22, "HSE06": 0.17}, {"member": "cell 7, site 90, In 19 (4 O)", "note": "Its form leaves a lasting rearrangement of the film. Its form is of a sort that in HSE06 is almost never as stable as charge +1, except in Ga-rich films with no In.", "r²SCAN": 0.03, "LAK": 0.05, "HSE06": 0.0}, {"member": "cell 8, site 120, In 20 (4 O)", "note": "Its form is shallow in r²SCAN, and may ionise in a larger cell. Its form is of a sort that in HSE06 is almost never as stable as charge +1, except in Ga-rich films with no In.", "r²SCAN": -0.74, "LAK": -0.76, "HSE06": -0.81}, {"member": "cell 8, site 120, In 23 (5 O)", "note": "Its form is shallow in r²SCAN, and may ionise in a larger cell. Its form is of a sort that in HSE06 is almost never as stable as charge +1, except in Ga-rich films with no In.", "r²SCAN": -0.31, "LAK": -0.33, "HSE06": -0.37}, {"member": "cell 8, site 126, In 7 (3 O)", "note": "Its form leaves a lasting rearrangement of the film. Its form is of a sort that in HSE06 is almost never as stable as charge +1, except in Ga-rich films with no In.", "r²SCAN": -0.21, "LAK": -0.16, "HSE06": -0.22}, {"member": "cell 8, site 147, In 18 (5 O)", "note": "Its form is shallow in r²SCAN, and may ionise in a larger cell. Its form leaves a lasting rearrangement of the film. Its form is of a sort that in HSE06 is almost never as stable as charge +1, except in Ga-rich films with no In.", "r²SCAN": -0.76, "LAK": -0.81, "HSE06": -0.83}, {"member": "cell 8, site 147, In 28 (5 O)", "note": "Its form is shallow in r²SCAN, and may ionise in a larger cell. Its form leaves a lasting rearrangement of the film. Its form is of a sort that in HSE06 is almost never as stable as charge +1, except in Ga-rich films with no In.", "r²SCAN": -0.72, "LAK": -0.75, "HSE06": -0.81}, {"member": "cell 8, site 152, In 15 (4 O)", "note": "Its form is shallow in r²SCAN, and may ionise in a larger cell. Its form lies over another that a wider search found at its site. Its form is of a sort that in HSE06 is almost never as stable as charge +1, except in Ga-rich films with no In.", "r²SCAN": -0.95, "LAK": -0.96, "HSE06": -1.11}], "agreement": {"margin": 0.05, "all methods": {"on_each_member's_sign": {"agree": 40, "disagree": 0, "too_close_to_tell": 5}, "on_each_pair's_order": {"agree": 856, "disagree": 0, "too_close_to_tell": 134}}, "LAK against r²SCAN": {"on_each_member's_sign": {"agree": 40, "disagree": 0, "too_close_to_tell": 5}, "on_each_pair's_order": {"agree": 864, "disagree": 0, "too_close_to_tell": 126}, "mean_difference": -0.0173, "mean_absolute_difference_as_percent_of_the_mean_size": 7.0, "mean_absolute_difference_in_changes_between_members_as_percent_of_their_mean_size": 10.6}, "HSE06 against r²SCAN": {"on_each_member's_sign": {"agree": 40, "disagree": 0, "too_close_to_tell": 5}, "on_each_pair's_order": {"agree": 867, "disagree": 0, "too_close_to_tell": 123}, "mean_difference": -0.066, "mean_absolute_difference_as_percent_of_the_mean_size": 16.0, "mean_absolute_difference_in_changes_between_members_as_percent_of_their_mean_size": 14.0}}}, {"quantity": "the In 3d shift of the most changed metal within 4 Å at charge +1, with the hole, in eV", "methods_and_checks": ["Plane-wave PAW DFT in VASP 6.6.1, with the potentials In_d, Ga_d_GW, Zn, O and H, at 450 eV, in a periodic amorphous cell of about 72 metal atoms, made self-consistent at the one k-point (¼, ¼, ¼). Each run begins with a rough one in PBEsol, which in a charged cell gives a BRMIX warning, as it starts from neutral atoms. Every run is a single point at a structure that r²SCAN relaxed in our DFT code, in a cell that a learned potential had quenched. A defect's structure is a minimum from a search about one site. It needn't be the lowest there, nor its charge the stable one. The cell has one defect for about 100 O, and a uniform background cancels any charge. Its O are matched to the perfect film's by the least movement, which also names any vacant site, and a distance from the defect is from the nearest of that site and its H. r²SCAN and LAK are meta-GGAs, and HSE06 is a screened hybrid. A shift is a core electron's binding energy, as XPS sees it, less its element's mean in the perfect cell. An initial-state shift has no hole, and is that of the depth of r²SCAN's 1s level, for the metals too. A shift with the hole comes from the cost in total energy of taking an electron from one atom's O 1s, In 3d, Ga 2p or Zn 2p shell and out of the cell, while the valence electrons relax, without spin, and the atoms and the other core electrons are held. That cost less the 1s level's depth is set against its mean over eight O, or two atoms of that metal, drawn at random from the perfect cell, and the difference is added to the initial-state shift. A defect's cell is aligned with the perfect one on the levels of the half of the atoms that lie furthest from the defect. The atoms described are any hydroxyl's O, the nearest metal to any H on metal and, where electrons are trapped, the nearby metal or pair of metals whose spheres gain most s electrons in r²SCAN. Beside an H, those must also match the metals that hold the electrons in our DFT code. If that leaves no O or no metal, the most changed one is added, which is that within 4 Å whose 1s level the defect moves most, up or down. In, Ga and Zn count as bonded to O within 2.65, 2.35 and 2.5 Å, and to H within 2.45, 2.2 and 2.25, and H to O within 1.3. An initial-state shift can have the wrong sign beside a defect: in our first 450 or so defects, r²SCAN's hole added 0.4 to 1.0 eV at a hydroxyl, and took 0.3 to 1.0 eV from a metal with trapped electrons, 0.2 ± 0.1 from a hydride's metal and 0.1 ± 0.2 from an O beside a vacancy. Beside a charged defect that was alone, with no free carriers, the shifts would be roughly 0.2 eV higher for each positive charge and lower for each negative one, which can be 100% of them, and that isn't added. The few drawn atoms leave the zero of the shifts with a hole unsure by about 0.04 eV, or 8% of a shift of 0.5 eV. In five defects' cells, a cutoff of 600 eV or four k-points moved r²SCAN's shifts by at most 0.01 eV, or 2% of their mean size. Between gases, such shifts were within about 5% of those of PySCF with all electrons, though each metal had only two or three gases. No larger cell was tried, and no second code has repeated a film. Against hydroxyls' measured O 1s shifts in eight crystalline hydroxides and oxyhydroxides, r²SCAN's were 14% (0.16 eV) off on average, mostly too small, which passes our bar of 25%. LAK's and HSE06's were 12% off. In amorphous InGaZnO₄, ZnGa₂O₄ and ZnAl₂O₄, seven separations of O 1s from a metal's line, less the same in that metal's own oxide, were 92% (0.23 eV) off in r²SCAN, which misses that bar, though the sources themselves scatter by 0.1 to 0.3 eV. The shifts of metal–metal bonds in GaSe and InSe had the right sign and were 33% too small, but are too few for a test. No shift at a vacancy or a hydride was checked."], "members": [{"member": "cell 1, site 106, In 23 (6 O)", "r²SCAN": 0.65, "LAK": 0.69, "HSE06": 0.68}, {"member": "cell 1, site 74, In 12 (6 O)", "r²SCAN": 0.61, "LAK": 0.67, "HSE06": 0.63}, {"member": "cell 1, site 85, In 22 (5 O)", "r²SCAN": 0.55, "LAK": 0.56, "HSE06": 0.59}, {"member": "cell 2, site 107, In 5 (6 O)", "r²SCAN": 0.06, "LAK": 0.09, "HSE06": 0.05}, {"member": "cell 2, site 152, In 3 (5 O)", "note": "Its form leaves a lasting rearrangement of the film.", "r²SCAN": -0.04, "LAK": -0.02, "HSE06": -0.03}, {"member": "cell 2, site 155, In 23 (5 O)", "r²SCAN": 0.49, "LAK": 0.52, "HSE06": 0.53}, {"member": "cell 3, site 80, In 7 (6 O)", "r²SCAN": 0.28, "LAK": 0.27, "HSE06": 0.25}, {"member": "cell 4, site 132, In 2 (5 O)", "r²SCAN": -0.06, "LAK": -0.11, "HSE06": -0.07}, {"member": "cell 4, site 151, In 12 (5 O)", "r²SCAN": 0.64, "LAK": 0.65, "HSE06": 0.69}, {"member": "cell 4, site 159, In 17 (5 O)", "r²SCAN": 0.47, "LAK": 0.46, "HSE06": 0.5}, {"member": "cell 5, site 170, In 7 (5 O)", "r²SCAN": -0.01, "LAK": -0.05, "HSE06": 0.01}, {"member": "cell 5, site 77, In 5 (6 O)", "r²SCAN": -0.02, "LAK": 0.0, "HSE06": -0.02}, {"member": "cell 5, site 92, In 30 (5 O)", "r²SCAN": -0.13, "LAK": -0.17, "HSE06": -0.11}, {"member": "cell 6, site 108, In 32 (5 O)", "note": "Its form leaves a lasting rearrangement of the film.", "r²SCAN": 0.35, "LAK": 0.36, "HSE06": 0.38}, {"member": "cell 6, site 131, In 31 (6 O)", "note": "Its form lies over another that a wider search found at its site.", "r²SCAN": -0.18, "LAK": -0.15, "HSE06": -0.2}, {"member": "cell 7, site 149, In 2 (6 O)", "note": "Its form lies over another that a wider search found at its site.", "r²SCAN": 0.0, "LAK": 0.03, "HSE06": -0.01}, {"member": "cell 7, site 149, from a later search, In 2 (5 O)", "note": "Its form leaves a lasting rearrangement of the film.", "r²SCAN": 0.07, "LAK": 0.08, "HSE06": 0.09}, {"member": "cell 7, site 90, In 7 (6 O)", "note": "Its form lies over another that a wider search found at its site.", "r²SCAN": -0.11, "LAK": -0.09, "HSE06": -0.12}, {"member": "cell 8, site 126, In 17 (5 O)", "note": "Its form leaves a lasting rearrangement of the film.", "r²SCAN": 0.09, "LAK": 0.11, "HSE06": 0.12}], "agreement": {"margin": 0.05, "all methods": {"on_each_member's_sign": {"agree": 14, "disagree": 0, "too_close_to_tell": 5}, "on_each_pair's_order": {"agree": 145, "disagree": 0, "too_close_to_tell": 26}}, "LAK against r²SCAN": {"on_each_member's_sign": {"agree": 15, "disagree": 0, "too_close_to_tell": 4}, "on_each_pair's_order": {"agree": 148, "disagree": 0, "too_close_to_tell": 23}, "mean_difference": 0.01, "mean_absolute_difference_as_percent_of_the_mean_size": 10.2, "mean_absolute_difference_in_changes_between_members_as_percent_of_their_mean_size": 9.4}, "HSE06 against r²SCAN": {"on_each_member's_sign": {"agree": 14, "disagree": 0, "too_close_to_tell": 5}, "on_each_pair's_order": {"agree": 149, "disagree": 0, "too_close_to_tell": 22}, "mean_difference": 0.0132, "mean_absolute_difference_as_percent_of_the_mean_size": 8.9, "mean_absolute_difference_in_changes_between_members_as_percent_of_their_mean_size": 7.9}}}, {"quantity": "the In 3d shift of the nearest metal to an H on metal at charge −1, with the hole, in eV", "methods_and_checks": ["Plane-wave PAW DFT in VASP 6.6.1, with the potentials In_d, Ga_d_GW, Zn, O and H, at 450 eV, in a periodic amorphous cell of about 72 metal atoms, made self-consistent at the one k-point (¼, ¼, ¼). Each run begins with a rough one in PBEsol, which in a charged cell gives a BRMIX warning, as it starts from neutral atoms. Every run is a single point at a structure that r²SCAN relaxed in our DFT code, in a cell that a learned potential had quenched. A defect's structure is a minimum from a search about one site. It needn't be the lowest there, nor its charge the stable one. The cell has one defect for about 100 O, and a uniform background cancels any charge. Its O are matched to the perfect film's by the least movement, which also names any vacant site, and a distance from the defect is from the nearest of that site and its H. r²SCAN and LAK are meta-GGAs, and HSE06 is a screened hybrid. A shift is a core electron's binding energy, as XPS sees it, less its element's mean in the perfect cell. An initial-state shift has no hole, and is that of the depth of r²SCAN's 1s level, for the metals too. A shift with the hole comes from the cost in total energy of taking an electron from one atom's O 1s, In 3d, Ga 2p or Zn 2p shell and out of the cell, while the valence electrons relax, without spin, and the atoms and the other core electrons are held. That cost less the 1s level's depth is set against its mean over eight O, or two atoms of that metal, drawn at random from the perfect cell, and the difference is added to the initial-state shift. A defect's cell is aligned with the perfect one on the levels of the half of the atoms that lie furthest from the defect. The atoms described are any hydroxyl's O, the nearest metal to any H on metal and, where electrons are trapped, the nearby metal or pair of metals whose spheres gain most s electrons in r²SCAN. Beside an H, those must also match the metals that hold the electrons in our DFT code. If that leaves no O or no metal, the most changed one is added, which is that within 4 Å whose 1s level the defect moves most, up or down. In, Ga and Zn count as bonded to O within 2.65, 2.35 and 2.5 Å, and to H within 2.45, 2.2 and 2.25, and H to O within 1.3. An initial-state shift can have the wrong sign beside a defect: in our first 450 or so defects, r²SCAN's hole added 0.4 to 1.0 eV at a hydroxyl, and took 0.3 to 1.0 eV from a metal with trapped electrons, 0.2 ± 0.1 from a hydride's metal and 0.1 ± 0.2 from an O beside a vacancy. Beside a charged defect that was alone, with no free carriers, the shifts would be roughly 0.2 eV higher for each positive charge and lower for each negative one, which can be 100% of them, and that isn't added. The few drawn atoms leave the zero of the shifts with a hole unsure by about 0.04 eV, or 8% of a shift of 0.5 eV. In five defects' cells, a cutoff of 600 eV or four k-points moved r²SCAN's shifts by at most 0.01 eV, or 2% of their mean size. Between gases, such shifts were within about 5% of those of PySCF with all electrons, though each metal had only two or three gases. No larger cell was tried, and no second code has repeated a film. Against hydroxyls' measured O 1s shifts in eight crystalline hydroxides and oxyhydroxides, r²SCAN's were 14% (0.16 eV) off on average, mostly too small, which passes our bar of 25%. LAK's and HSE06's were 12% off. In amorphous InGaZnO₄, ZnGa₂O₄ and ZnAl₂O₄, seven separations of O 1s from a metal's line, less the same in that metal's own oxide, were 92% (0.23 eV) off in r²SCAN, which misses that bar, though the sources themselves scatter by 0.1 to 0.3 eV. The shifts of metal–metal bonds in GaSe and InSe had the right sign and were 33% too small, but are too few for a test. No shift at a vacancy or a hydride was checked."], "members": [{"member": "cell 1, site 106, In 7 (3 O and 1 H)", "note": "Its form leaves a lasting rearrangement of the film. Its form is of a sort that usually isn't the lowest at this charge.", "r²SCAN": 0.14, "LAK": 0.12, "HSE06": 0.15}, {"member": "cell 2, site 155, In 34 (5 O and 1 H)", "note": "Its form leaves a lasting rearrangement of the film. Its form is of a sort that usually isn't the lowest at this charge.", "r²SCAN": -0.28, "LAK": -0.26, "HSE06": -0.32}, {"member": "cell 3, site 140, In 21 (5 O and 1 H)", "note": "Its form is of a sort that usually isn't the lowest at this charge.", "r²SCAN": -0.34, "LAK": -0.39, "HSE06": -0.41}, {"member": "cell 3, site 80, In 35 (5 O and 1 H)", "note": "Its form is of a sort that usually isn't the lowest at this charge.", "r²SCAN": 0.31, "LAK": 0.28, "HSE06": 0.28}, {"member": "cell 5, site 146, In 14 (5 O and 1 H)", "note": "Its form is of a sort that usually isn't the lowest at this charge.", "r²SCAN": -0.27, "LAK": -0.3, "HSE06": -0.29}, {"member": "cell 5, site 77, In 26 (4 O and 1 H)", "note": "Its form is of a sort that usually isn't the lowest at this charge.", "r²SCAN": -0.07, "LAK": -0.09, "HSE06": -0.07}, {"member": "cell 5, site 92, In 9 (5 O and 1 H)", "note": "Its form is of a sort that usually isn't the lowest at this charge.", "r²SCAN": -0.24, "LAK": -0.26, "HSE06": -0.26}, {"member": "cell 6, site 99, In 8 (5 O and 1 H)", "note": "Its form is of a sort that usually isn't the lowest at this charge.", "r²SCAN": -0.13, "LAK": -0.1, "HSE06": -0.16}, {"member": "cell 7, site 111, In 3 (5 O and 1 H)", "note": "Its form is of a sort that usually isn't the lowest at this charge.", "r²SCAN": -0.14, "LAK": -0.1, "HSE06": -0.16}, {"member": "cell 7, site 149, In 32 (4 O and 1 H)", "note": "Its form is of a sort that usually isn't the lowest at this charge.", "r²SCAN": -0.51, "LAK": -0.54, "HSE06": -0.57}, {"member": "cell 7, site 90, In 30 (4 O and 1 H)", "note": "Its form leaves a lasting rearrangement of the film. Its form is of a sort that usually isn't the lowest at this charge.", "r²SCAN": -0.32, "LAK": -0.34, "HSE06": -0.34}, {"member": "cell 8, site 120, In 16 (5 O and 1 H)", "note": "Its form leaves a lasting rearrangement of the film. Its form is of a sort that usually isn't the lowest at this charge. Its form relaxes to another structure in HSE06.", "r²SCAN": -0.01, "LAK": 0.01, "HSE06": -0.01}, {"member": "cell 8, site 147, In 1 (5 O and 1 H)", "note": "Its form is of a sort that usually isn't the lowest at this charge.", "r²SCAN": -0.14, "LAK": -0.11, "HSE06": -0.15}, {"member": "cell 8, site 152, In 20 (5 O and 1 H)", "note": "Its form is of a sort that usually isn't the lowest at this charge.", "r²SCAN": -0.55, "LAK": -0.58, "HSE06": -0.57}], "agreement": {"margin": 0.05, "all methods": {"on_each_member's_sign": {"agree": 13, "disagree": 0, "too_close_to_tell": 1}, "on_each_pair's_order": {"agree": 78, "disagree": 0, "too_close_to_tell": 13}}, "LAK against r²SCAN": {"on_each_member's_sign": {"agree": 13, "disagree": 0, "too_close_to_tell": 1}, "on_each_pair's_order": {"agree": 78, "disagree": 0, "too_close_to_tell": 13}, "mean_difference": -0.00786, "mean_absolute_difference_as_percent_of_the_mean_size": 11.3, "mean_absolute_difference_in_changes_between_members_as_percent_of_their_mean_size": 12.2}, "HSE06 against r²SCAN": {"on_each_member's_sign": {"agree": 13, "disagree": 0, "too_close_to_tell": 1}, "on_each_pair's_order": {"agree": 81, "disagree": 0, "too_close_to_tell": 10}, "mean_difference": -0.0236, "mean_absolute_difference_as_percent_of_the_mean_size": 10.1, "mean_absolute_difference_in_changes_between_members_as_percent_of_their_mean_size": 9.3}}}, {"quantity": "the O 1s shift of the most changed O within 4 Å at charge −1, with the hole, in eV", "methods_and_checks": ["Plane-wave PAW DFT in VASP 6.6.1, with the potentials In_d, Ga_d_GW, Zn, O and H, at 450 eV, in a periodic amorphous cell of about 72 metal atoms, made self-consistent at the one k-point (¼, ¼, ¼). Each run begins with a rough one in PBEsol, which in a charged cell gives a BRMIX warning, as it starts from neutral atoms. Every run is a single point at a structure that r²SCAN relaxed in our DFT code, in a cell that a learned potential had quenched. A defect's structure is a minimum from a search about one site. It needn't be the lowest there, nor its charge the stable one. The cell has one defect for about 100 O, and a uniform background cancels any charge. Its O are matched to the perfect film's by the least movement, which also names any vacant site, and a distance from the defect is from the nearest of that site and its H. r²SCAN and LAK are meta-GGAs, and HSE06 is a screened hybrid. A shift is a core electron's binding energy, as XPS sees it, less its element's mean in the perfect cell. An initial-state shift has no hole, and is that of the depth of r²SCAN's 1s level, for the metals too. A shift with the hole comes from the cost in total energy of taking an electron from one atom's O 1s, In 3d, Ga 2p or Zn 2p shell and out of the cell, while the valence electrons relax, without spin, and the atoms and the other core electrons are held. That cost less the 1s level's depth is set against its mean over eight O, or two atoms of that metal, drawn at random from the perfect cell, and the difference is added to the initial-state shift. A defect's cell is aligned with the perfect one on the levels of the half of the atoms that lie furthest from the defect. The atoms described are any hydroxyl's O, the nearest metal to any H on metal and, where electrons are trapped, the nearby metal or pair of metals whose spheres gain most s electrons in r²SCAN. Beside an H, those must also match the metals that hold the electrons in our DFT code. If that leaves no O or no metal, the most changed one is added, which is that within 4 Å whose 1s level the defect moves most, up or down. In, Ga and Zn count as bonded to O within 2.65, 2.35 and 2.5 Å, and to H within 2.45, 2.2 and 2.25, and H to O within 1.3. An initial-state shift can have the wrong sign beside a defect: in our first 450 or so defects, r²SCAN's hole added 0.4 to 1.0 eV at a hydroxyl, and took 0.3 to 1.0 eV from a metal with trapped electrons, 0.2 ± 0.1 from a hydride's metal and 0.1 ± 0.2 from an O beside a vacancy. Beside a charged defect that was alone, with no free carriers, the shifts would be roughly 0.2 eV higher for each positive charge and lower for each negative one, which can be 100% of them, and that isn't added. The few drawn atoms leave the zero of the shifts with a hole unsure by about 0.04 eV, or 8% of a shift of 0.5 eV. In five defects' cells, a cutoff of 600 eV or four k-points moved r²SCAN's shifts by at most 0.01 eV, or 2% of their mean size. Between gases, such shifts were within about 5% of those of PySCF with all electrons, though each metal had only two or three gases. No larger cell was tried, and no second code has repeated a film. Against hydroxyls' measured O 1s shifts in eight crystalline hydroxides and oxyhydroxides, r²SCAN's were 14% (0.16 eV) off on average, mostly too small, which passes our bar of 25%. LAK's and HSE06's were 12% off. In amorphous InGaZnO₄, ZnGa₂O₄ and ZnAl₂O₄, seven separations of O 1s from a metal's line, less the same in that metal's own oxide, were 92% (0.23 eV) off in r²SCAN, which misses that bar, though the sources themselves scatter by 0.1 to 0.3 eV. The shifts of metal–metal bonds in GaSe and InSe had the right sign and were 33% too small, but are too few for a test. No shift at a vacancy or a hydride was checked."], "members": [{"member": "cell 1, site 106, O 104 (In2Zn)", "note": "Its form leaves a lasting rearrangement of the film. Its form is of a sort that usually isn't the lowest at this charge.", "r²SCAN": -0.93, "LAK": -0.95, "HSE06": -0.97}, {"member": "cell 1, site 144, O 84 (In2GaZn)", "note": "Its form is of a sort that usually isn't the lowest at this charge.", "r²SCAN": -0.26, "LAK": -0.27, "HSE06": -0.28}, {"member": "cell 1, site 74, O 161 (In2GaZn)", "note": "Its form is of a sort that usually isn't the lowest at this charge.", "r²SCAN": 0.0, "LAK": -0.01, "HSE06": -0.01}, {"member": "cell 1, site 85, O 92 (In2Ga)", "note": "Its form is of a sort that usually isn't the lowest at this charge.", "r²SCAN": -0.36, "LAK": -0.37, "HSE06": -0.38}, {"member": "cell 2, site 107, O 117 (InGaZn)", "note": "Its form leaves a lasting rearrangement of the film. Its form is of a sort that usually isn't the lowest at this charge.", "r²SCAN": -0.32, "LAK": -0.33, "HSE06": -0.33}, {"member": "cell 2, site 152, O 124 (In2Zn)", "note": "Its form leaves a lasting rearrangement of the film. Its form is of a sort that usually isn't the lowest at this charge.", "r²SCAN": -0.54, "LAK": -0.55, "HSE06": -0.55}, {"member": "cell 2, site 155, O 125 (In2Ga)", "note": "Its form leaves a lasting rearrangement of the film. Its form is of a sort that usually isn't the lowest at this charge.", "r²SCAN": -0.59, "LAK": -0.6, "HSE06": -0.61}, {"member": "cell 2, site 84, O 93 (GaZn2)", "note": "Its form is of a sort that usually isn't the lowest at this charge.", "r²SCAN": -0.55, "LAK": -0.57, "HSE06": -0.58}, {"member": "cell 3, site 115, O 104 (In2Ga2)", "note": "Its form is of a sort that usually isn't the lowest at this charge.", "r²SCAN": 0.39, "LAK": 0.39, "HSE06": 0.39}, {"member": "cell 3, site 140, O 156 (InGaZn2)", "note": "Its form is of a sort that usually isn't the lowest at this charge.", "r²SCAN": -0.06, "LAK": -0.1, "HSE06": -0.11}, {"member": "cell 3, site 146, O 122 (InGaZn)", "note": "Its form leaves a lasting rearrangement of the film. Its form is of a sort that usually isn't the lowest at this charge.", "r²SCAN": -0.13, "LAK": -0.16, "HSE06": -0.17}, {"member": "cell 3, site 80, O 124 (In4)", "note": "Its form is of a sort that usually isn't the lowest at this charge.", "r²SCAN": -0.07, "LAK": -0.08, "HSE06": -0.07}, {"member": "cell 4, site 132, O 135 (In3Zn)", "note": "Its form is of a sort that usually isn't the lowest at this charge.", "r²SCAN": -0.47, "LAK": -0.49, "HSE06": -0.47}, {"member": "cell 4, site 151, O 150 (GaZn3)", "note": "Its form is of a sort that usually isn't the lowest at this charge.", "r²SCAN": 0.26, "LAK": 0.24, "HSE06": 0.22}, {"member": "cell 4, site 159, O 76 (GaZn2)", "note": "Its form leaves a lasting rearrangement of the film. Its form is of a sort that usually isn't the lowest at this charge.", "r²SCAN": -0.36, "LAK": -0.36, "HSE06": -0.41}, {"member": "cell 4, site 79, O 152 (In3Zn)", "note": "Its form is of a sort that usually isn't the lowest at this charge.", "r²SCAN": -0.96, "LAK": -0.98, "HSE06": -0.96}, {"member": "cell 5, site 146, O 143 (In3Ga)", "note": "Its form is of a sort that usually isn't the lowest at this charge.", "r²SCAN": 0.07, "LAK": 0.06, "HSE06": 0.07}, {"member": "cell 5, site 170, O 127 (In2Zn2)", "note": "Its form is of a sort that usually isn't the lowest at this charge.", "r²SCAN": -0.84, "LAK": -0.89, "HSE06": -0.91}, {"member": "cell 5, site 77, O 158 (In2Zn)", "note": "Its form is of a sort that usually isn't the lowest at this charge.", "r²SCAN": -0.69, "LAK": -0.71, "HSE06": -0.73}, {"member": "cell 5, site 92, O 165 (In2Zn2)", "note": "Its form is of a sort that usually isn't the lowest at this charge.", "r²SCAN": -0.86, "LAK": -0.93, "HSE06": -0.93}, {"member": "cell 6, site 108, O 135 (In2Zn2)", "note": "Its form is of a sort that usually isn't the lowest at this charge.", "r²SCAN": -0.34, "LAK": -0.36, "HSE06": -0.36}, {"member": "cell 6, site 131, O 168 (In2GaZn)", "note": "Its form leaves a lasting rearrangement of the film. Its form is of a sort that usually isn't the lowest at this charge.", "r²SCAN": 0.53, "LAK": 0.54, "HSE06": 0.54}, {"member": "cell 6, site 140, O 160 (In2Zn)", "note": "Its form is of a sort that usually isn't the lowest at this charge.", "r²SCAN": -0.69, "LAK": -0.68, "HSE06": -0.72}, {"member": "cell 6, site 99, O 106 (Zn3)", "note": "Its form is of a sort that usually isn't the lowest at this charge.", "r²SCAN": -0.65, "LAK": -0.68, "HSE06": -0.72}, {"member": "cell 7, site 111, O 103 (InGaZn)", "note": "Its form is of a sort that usually isn't the lowest at this charge.", "r²SCAN": -0.39, "LAK": -0.42, "HSE06": -0.43}, {"member": "cell 7, site 149, O 89 (In4)", "note": "Its form is of a sort that usually isn't the lowest at this charge.", "r²SCAN": -0.81, "LAK": -0.82, "HSE06": -0.82}, {"member": "cell 7, site 160, O 169 (InGa2)", "note": "Its form is of a sort that usually isn't the lowest at this charge.", "r²SCAN": -0.04, "LAK": -0.01, "HSE06": -0.03}, {"member": "cell 7, site 90, O 166 (In2Zn)", "note": "Its form leaves a lasting rearrangement of the film. Its form is of a sort that usually isn't the lowest at this charge.", "r²SCAN": -0.53, "LAK": -0.54, "HSE06": -0.56}, {"member": "cell 8, site 120, O 110 (In3Ga)", "note": "Its form leaves a lasting rearrangement of the film. Its form is of a sort that usually isn't the lowest at this charge. Its form relaxes to another structure in HSE06.", "r²SCAN": -0.26, "LAK": -0.27, "HSE06": -0.27}, {"member": "cell 8, site 126, O 135 (InGaZn2)", "note": "Its form is of a sort that usually isn't the lowest at this charge.", "r²SCAN": -0.46, "LAK": -0.48, "HSE06": -0.51}, {"member": "cell 8, site 147, O 106 (InGaZn)", "note": "Its form is of a sort that usually isn't the lowest at this charge.", "r²SCAN": -0.44, "LAK": -0.45, "HSE06": -0.47}, {"member": "cell 8, site 152, O 152 (In2Zn)", "note": "Its form is of a sort that usually isn't the lowest at this charge.", "r²SCAN": -0.96, "LAK": -0.99, "HSE06": -1.01}], "agreement": {"margin": 0.05, "all methods": {"on_each_member's_sign": {"agree": 30, "disagree": 0, "too_close_to_tell": 2}, "on_each_pair's_order": {"agree": 455, "disagree": 0, "too_close_to_tell": 41}}, "LAK against r²SCAN": {"on_each_member's_sign": {"agree": 30, "disagree": 0, "too_close_to_tell": 2}, "on_each_pair's_order": {"agree": 461, "disagree": 0, "too_close_to_tell": 35}, "mean_difference": -0.0159, "mean_absolute_difference_as_percent_of_the_mean_size": 4.1, "mean_absolute_difference_in_changes_between_members_as_percent_of_their_mean_size": 4.2}, "HSE06 against r²SCAN": {"on_each_member's_sign": {"agree": 30, "disagree": 0, "too_close_to_tell": 2}, "on_each_pair's_order": {"agree": 456, "disagree": 0, "too_close_to_tell": 40}, "mean_difference": -0.0262, "mean_absolute_difference_as_percent_of_the_mean_size": 5.9, "mean_absolute_difference_in_changes_between_members_as_percent_of_their_mean_size": 6.0}}}, {"quantity": "the O 1s shift of a hydroxyl's O at charge −1 (with two electrons trapped on metals), with the hole, in eV", "methods_and_checks": ["Plane-wave PAW DFT in VASP 6.6.1, with the potentials In_d, Ga_d_GW, Zn, O and H, at 450 eV, in a periodic amorphous cell of about 72 metal atoms, made self-consistent at the one k-point (¼, ¼, ¼). Each run begins with a rough one in PBEsol, which in a charged cell gives a BRMIX warning, as it starts from neutral atoms. Every run is a single point at a structure that r²SCAN relaxed in our DFT code, in a cell that a learned potential had quenched. A defect's structure is a minimum from a search about one site. It needn't be the lowest there, nor its charge the stable one. The cell has one defect for about 100 O, and a uniform background cancels any charge. Its O are matched to the perfect film's by the least movement, which also names any vacant site, and a distance from the defect is from the nearest of that site and its H. r²SCAN and LAK are meta-GGAs, and HSE06 is a screened hybrid. A shift is a core electron's binding energy, as XPS sees it, less its element's mean in the perfect cell. An initial-state shift has no hole, and is that of the depth of r²SCAN's 1s level, for the metals too. A shift with the hole comes from the cost in total energy of taking an electron from one atom's O 1s, In 3d, Ga 2p or Zn 2p shell and out of the cell, while the valence electrons relax, without spin, and the atoms and the other core electrons are held. That cost less the 1s level's depth is set against its mean over eight O, or two atoms of that metal, drawn at random from the perfect cell, and the difference is added to the initial-state shift. A defect's cell is aligned with the perfect one on the levels of the half of the atoms that lie furthest from the defect. The atoms described are any hydroxyl's O, the nearest metal to any H on metal and, where electrons are trapped, the nearby metal or pair of metals whose spheres gain most s electrons in r²SCAN. Beside an H, those must also match the metals that hold the electrons in our DFT code. If that leaves no O or no metal, the most changed one is added, which is that within 4 Å whose 1s level the defect moves most, up or down. In, Ga and Zn count as bonded to O within 2.65, 2.35 and 2.5 Å, and to H within 2.45, 2.2 and 2.25, and H to O within 1.3. An initial-state shift can have the wrong sign beside a defect: in our first 450 or so defects, r²SCAN's hole added 0.4 to 1.0 eV at a hydroxyl, and took 0.3 to 1.0 eV from a metal with trapped electrons, 0.2 ± 0.1 from a hydride's metal and 0.1 ± 0.2 from an O beside a vacancy. Beside a charged defect that was alone, with no free carriers, the shifts would be roughly 0.2 eV higher for each positive charge and lower for each negative one, which can be 100% of them, and that isn't added. The few drawn atoms leave the zero of the shifts with a hole unsure by about 0.04 eV, or 8% of a shift of 0.5 eV. In five defects' cells, a cutoff of 600 eV or four k-points moved r²SCAN's shifts by at most 0.01 eV, or 2% of their mean size. Between gases, such shifts were within about 5% of those of PySCF with all electrons, though each metal had only two or three gases. No larger cell was tried, and no second code has repeated a film. Against hydroxyls' measured O 1s shifts in eight crystalline hydroxides and oxyhydroxides, r²SCAN's were 14% (0.16 eV) off on average, mostly too small, which passes our bar of 25%. LAK's and HSE06's were 12% off. In amorphous InGaZnO₄, ZnGa₂O₄ and ZnAl₂O₄, seven separations of O 1s from a metal's line, less the same in that metal's own oxide, were 92% (0.23 eV) off in r²SCAN, which misses that bar, though the sources themselves scatter by 0.1 to 0.3 eV. The shifts of metal–metal bonds in GaSe and InSe had the right sign and were 33% too small, but are too few for a test. No shift at a vacancy or a hydride was checked."], "members": [{"member": "cell 1, site 106, O 162 (In3)", "note": "Its form is shallow in r²SCAN, and may ionise in a larger cell. Its form leaves a lasting rearrangement of the film. Its form is of a sort that in HSE06 is almost never as stable as charge +1, except in Ga-rich films with no In.", "r²SCAN": 1.18, "LAK": 1.26, "HSE06": 1.16}, {"member": "cell 1, site 144, O 80 (InGa)", "note": "Its form leaves a lasting rearrangement of the film. Its form is of a sort that in HSE06 is almost never as stable as charge +1, except in Ga-rich films with no In.", "r²SCAN": 1.11, "LAK": 1.21, "HSE06": 1.14}, {"member": "cell 1, site 74, O 167 (In2Zn)", "note": "Its form is of a sort that in HSE06 is almost never as stable as charge +1, except in Ga-rich films with no In.", "r²SCAN": 1.14, "LAK": 1.21, "HSE06": 1.1}, {"member": "cell 1, site 85, O 86 (InZn)", "note": "Its form is shallow in r²SCAN, and may ionise in a larger cell. Its form lies over another that a wider search found at its site. Its form is of a sort that in HSE06 is almost never as stable as charge +1, except in Ga-rich films with no In.", "r²SCAN": 0.28, "LAK": 0.39, "HSE06": 0.21}, {"member": "cell 2, site 107, O 98 (In2Zn)", "note": "Its form is shallow in r²SCAN, and may ionise in a larger cell. Its form is of a sort that in HSE06 is almost never as stable as charge +1, except in Ga-rich films with no In.", "r²SCAN": 1.73, "LAK": 1.88, "HSE06": 1.73}, {"member": "cell 2, site 152, O 124 (InGa2)", "note": "Its form is shallow in r²SCAN, and may ionise in a larger cell. Its form leaves a lasting rearrangement of the film. Its form is of a sort that in HSE06 is almost never as stable as charge +1, except in Ga-rich films with no In.", "r²SCAN": 1.48, "LAK": 1.6, "HSE06": 1.47}, {"member": "cell 2, site 155, O 76 (In3)", "note": "Its form leaves a lasting rearrangement of the film. Its form lies over another that a wider search found at its site. Its form is of a sort that in HSE06 is almost never as stable as charge +1, except in Ga-rich films with no In.", "r²SCAN": 1.54, "LAK": 1.71, "HSE06": 1.56}, {"member": "cell 2, site 84, O 162 (In2)", "note": "Its form is shallow in r²SCAN, and may ionise in a larger cell. Its form is of a sort that in HSE06 is almost never as stable as charge +1, except in Ga-rich films with no In.", "r²SCAN": 1.39, "LAK": 1.53, "HSE06": 1.42}, {"member": "cell 3, site 115, O 115 (In2Zn)", "note": "Its form is shallow in r²SCAN, and may ionise in a larger cell. Its form is of a sort that in HSE06 is almost never as stable as charge +1, except in Ga-rich films with no In.", "r²SCAN": 1.56, "LAK": 1.67, "HSE06": 1.51}, {"member": "cell 3, site 140, O 107 (GaZn2)", "note": "Its form is shallow in r²SCAN, and may ionise in a larger cell. Its form is of a sort that in HSE06 is almost never as stable as charge +1, except in Ga-rich films with no In.", "r²SCAN": 1.56, "LAK": 1.62, "HSE06": 1.51}, {"member": "cell 3, site 146, O 162 (InGa)", "note": "Its form is shallow in r²SCAN, and may ionise in a larger cell. Its form leaves a lasting rearrangement of the film. Its form is of a sort that in HSE06 is almost never as stable as charge +1, except in Ga-rich films with no In. Its form relaxes to another structure in HSE06.", "r²SCAN": 1.19, "LAK": 1.33, "HSE06": 1.17}, {"member": "cell 3, site 80, O 80 (In3)", "note": "Its form is shallow in r²SCAN, and may ionise in a larger cell. Its form leaves a lasting rearrangement of the film. Its form is of a sort that in HSE06 is almost never as stable as charge +1, except in Ga-rich films with no In.", "r²SCAN": 0.75, "LAK": 0.84, "HSE06": 0.72}, {"member": "cell 4, site 132, O 120 (InZn2)", "note": "Its form leaves a lasting rearrangement of the film. Its form is of a sort that in HSE06 is almost never as stable as charge +1, except in Ga-rich films with no In. Its form relaxes to another structure in HSE06.", "r²SCAN": 0.97, "LAK": 1.08, "HSE06": 0.97}, {"member": "cell 4, site 151, O 139 (InGa)", "note": "Its form is shallow in r²SCAN, and may ionise in a larger cell. Its form is of a sort that in HSE06 is almost never as stable as charge +1, except in Ga-rich films with no In. Its form relaxes to another structure in HSE06.", "r²SCAN": 1.14, "LAK": 1.27, "HSE06": 1.11}, {"member": "cell 4, site 159, O 159 (In3)", "note": "Its form leaves a lasting rearrangement of the film. Its form is of a sort that in HSE06 is almost never as stable as charge +1, except in Ga-rich films with no In. Its form relaxes to another structure in HSE06.", "r²SCAN": 1.2, "LAK": 1.35, "HSE06": 1.21}, {"member": "cell 4, site 79, O 96 (InGaZn)", "note": "Its form is shallow in r²SCAN, and may ionise in a larger cell. Its form leaves a lasting rearrangement of the film. Its form is of a sort that in HSE06 is almost never as stable as charge +1, except in Ga-rich films with no In.", "r²SCAN": 1.27, "LAK": 1.37, "HSE06": 1.27}, {"member": "cell 5, site 146, O 165 (InZn2)", "note": "Its form is shallow in r²SCAN, and may ionise in a larger cell. Its form is of a sort that in HSE06 is almost never as stable as charge +1, except in Ga-rich films with no In.", "r²SCAN": 0.13, "LAK": 0.14, "HSE06": 0.0}, {"member": "cell 5, site 170, O 122 (In2Zn)", "note": "Its form is shallow in r²SCAN, and may ionise in a larger cell. Its form lies over another that a wider search found at its site. Its form is of a sort that in HSE06 is almost never as stable as charge +1, except in Ga-rich films with no In.", "r²SCAN": 0.64, "LAK": 0.7, "HSE06": 0.58}, {"member": "cell 5, site 77, O 125 (InGaZn)", "note": "Its form is shallow in r²SCAN, and may ionise in a larger cell. Its form leaves a lasting rearrangement of the film. Its form is of a sort that in HSE06 is almost never as stable as charge +1, except in Ga-rich films with no In.", "r²SCAN": 2.3, "LAK": 2.37, "HSE06": 2.29}, {"member": "cell 5, site 92, O 119 (In2Ga)", "note": "Its form is of a sort that in HSE06 is almost never as stable as charge +1, except in Ga-rich films with no In.", "r²SCAN": 0.6, "LAK": 0.67, "HSE06": 0.56}, {"member": "cell 6, site 108, O 111 (Zn2)", "note": "Its form leaves a lasting rearrangement of the film. Its form is of a sort that in HSE06 is almost never as stable as charge +1, except in Ga-rich films with no In.", "r²SCAN": 0.13, "LAK": 0.22, "HSE06": 0.07}, {"member": "cell 6, site 131, O 79 (InGa)", "note": "Its form leaves a lasting rearrangement of the film. Its form is of a sort that in HSE06 is almost never as stable as charge +1, except in Ga-rich films with no In.", "r²SCAN": 0.63, "LAK": 0.76, "HSE06": 0.61}, {"member": "cell 6, site 140, O 111 (InZn2)", "note": "Its form is shallow in r²SCAN, and may ionise in a larger cell. Its form is of a sort that in HSE06 is almost never as stable as charge +1, except in Ga-rich films with no In.", "r²SCAN": 0.3, "LAK": 0.4, "HSE06": 0.24}, {"member": "cell 6, site 99, O 83 (In2Zn)", "note": "Its form is shallow in r²SCAN, and may ionise in a larger cell. Its form is of a sort that in HSE06 is almost never as stable as charge +1, except in Ga-rich films with no In.", "r²SCAN": 0.66, "LAK": 0.73, "HSE06": 0.62}, {"member": "cell 7, site 111, O 112 (InZn2)", "note": "Its form is of a sort that in HSE06 is almost never as stable as charge +1, except in Ga-rich films with no In.", "r²SCAN": 1.46, "LAK": 1.56, "HSE06": 1.46}, {"member": "cell 7, site 149, O 82 (In3)", "note": "Its form is shallow in r²SCAN, and may ionise in a larger cell. Its form lies over another that a wider search found at its site. Its form is of a sort that in HSE06 is almost never as stable as charge +1, except in Ga-rich films with no In.", "r²SCAN": 0.8, "LAK": 0.88, "HSE06": 0.79}, {"member": "cell 7, site 149, from a search of the whole cell, O 78 (In2Zn)", "note": "Its form leaves a lasting rearrangement of the film. Its form is of a sort that in HSE06 is almost never as stable as charge +1, except in Ga-rich films with no In.", "r²SCAN": 1.41, "LAK": 1.55, "HSE06": 1.42}, {"member": "cell 7, site 160, O 141 (InGaZn)", "note": "Its form leaves a lasting rearrangement of the film. Its form is of a sort that in HSE06 is almost never as stable as charge +1, except in Ga-rich films with no In. Its form relaxes to another structure in HSE06.", "r²SCAN": 2.46, "LAK": 2.59, "HSE06": 2.52}, {"member": "cell 7, site 90, O 157 (In3)", "note": "Its form leaves a lasting rearrangement of the film. Its form is of a sort that in HSE06 is almost never as stable as charge +1, except in Ga-rich films with no In.", "r²SCAN": 1.68, "LAK": 1.82, "HSE06": 1.71}, {"member": "cell 8, site 120, O 92 (InZn)", "note": "Its form is shallow in r²SCAN, and may ionise in a larger cell. Its form is of a sort that in HSE06 is almost never as stable as charge +1, except in Ga-rich films with no In.", "r²SCAN": 0.6, "LAK": 0.69, "HSE06": 0.54}, {"member": "cell 8, site 126, O 112 (GaZn)", "note": "Its form leaves a lasting rearrangement of the film. Its form is of a sort that in HSE06 is almost never as stable as charge +1, except in Ga-rich films with no In.", "r²SCAN": 0.61, "LAK": 0.72, "HSE06": 0.57}, {"member": "cell 8, site 147, O 169 (In2Ga)", "note": "Its form is shallow in r²SCAN, and may ionise in a larger cell. Its form leaves a lasting rearrangement of the film. Its form is of a sort that in HSE06 is almost never as stable as charge +1, except in Ga-rich films with no In.", "r²SCAN": 1.49, "LAK": 1.62, "HSE06": 1.49}, {"member": "cell 8, site 152, O 117 (InGaZn)", "note": "Its form is shallow in r²SCAN, and may ionise in a larger cell. Its form lies over another that a wider search found at its site. Its form is of a sort that in HSE06 is almost never as stable as charge +1, except in Ga-rich films with no In.", "r²SCAN": 1.33, "LAK": 1.39, "HSE06": 1.25}], "agreement": {"margin": 0.05, "all methods": {"on_each_member's_sign": {"agree": 32, "disagree": 0, "too_close_to_tell": 1}, "on_each_pair's_order": {"agree": 476, "disagree": 0, "too_close_to_tell": 52}}, "LAK against r²SCAN": {"on_each_member's_sign": {"agree": 33, "disagree": 0}, "on_each_pair's_order": {"agree": 481, "disagree": 0, "too_close_to_tell": 47}, "mean_difference": 0.103, "mean_absolute_difference_as_percent_of_the_mean_size": 9.3, "mean_absolute_difference_in_changes_between_members_as_percent_of_their_mean_size": 6.1}, "HSE06 against r²SCAN": {"on_each_member's_sign": {"agree": 32, "disagree": 0, "too_close_to_tell": 1}, "on_each_pair's_order": {"agree": 479, "disagree": 0, "too_close_to_tell": 49}, "mean_difference": -0.0224, "mean_absolute_difference_as_percent_of_the_mean_size": 3.1, "mean_absolute_difference_in_changes_between_members_as_percent_of_their_mean_size": 6.8}}}, {"quantity": "the O 1s shift of a hydroxyl's O at charge +1, with the hole, in eV", "methods_and_checks": ["Plane-wave PAW DFT in VASP 6.6.1, with the potentials In_d, Ga_d_GW, Zn, O and H, at 450 eV, in a periodic amorphous cell of about 72 metal atoms, made self-consistent at the one k-point (¼, ¼, ¼). Each run begins with a rough one in PBEsol, which in a charged cell gives a BRMIX warning, as it starts from neutral atoms. Every run is a single point at a structure that r²SCAN relaxed in our DFT code, in a cell that a learned potential had quenched. A defect's structure is a minimum from a search about one site. It needn't be the lowest there, nor its charge the stable one. The cell has one defect for about 100 O, and a uniform background cancels any charge. Its O are matched to the perfect film's by the least movement, which also names any vacant site, and a distance from the defect is from the nearest of that site and its H. r²SCAN and LAK are meta-GGAs, and HSE06 is a screened hybrid. A shift is a core electron's binding energy, as XPS sees it, less its element's mean in the perfect cell. An initial-state shift has no hole, and is that of the depth of r²SCAN's 1s level, for the metals too. A shift with the hole comes from the cost in total energy of taking an electron from one atom's O 1s, In 3d, Ga 2p or Zn 2p shell and out of the cell, while the valence electrons relax, without spin, and the atoms and the other core electrons are held. That cost less the 1s level's depth is set against its mean over eight O, or two atoms of that metal, drawn at random from the perfect cell, and the difference is added to the initial-state shift. A defect's cell is aligned with the perfect one on the levels of the half of the atoms that lie furthest from the defect. The atoms described are any hydroxyl's O, the nearest metal to any H on metal and, where electrons are trapped, the nearby metal or pair of metals whose spheres gain most s electrons in r²SCAN. Beside an H, those must also match the metals that hold the electrons in our DFT code. If that leaves no O or no metal, the most changed one is added, which is that within 4 Å whose 1s level the defect moves most, up or down. In, Ga and Zn count as bonded to O within 2.65, 2.35 and 2.5 Å, and to H within 2.45, 2.2 and 2.25, and H to O within 1.3. An initial-state shift can have the wrong sign beside a defect: in our first 450 or so defects, r²SCAN's hole added 0.4 to 1.0 eV at a hydroxyl, and took 0.3 to 1.0 eV from a metal with trapped electrons, 0.2 ± 0.1 from a hydride's metal and 0.1 ± 0.2 from an O beside a vacancy. Beside a charged defect that was alone, with no free carriers, the shifts would be roughly 0.2 eV higher for each positive charge and lower for each negative one, which can be 100% of them, and that isn't added. The few drawn atoms leave the zero of the shifts with a hole unsure by about 0.04 eV, or 8% of a shift of 0.5 eV. In five defects' cells, a cutoff of 600 eV or four k-points moved r²SCAN's shifts by at most 0.01 eV, or 2% of their mean size. Between gases, such shifts were within about 5% of those of PySCF with all electrons, though each metal had only two or three gases. No larger cell was tried, and no second code has repeated a film. Against hydroxyls' measured O 1s shifts in eight crystalline hydroxides and oxyhydroxides, r²SCAN's were 14% (0.16 eV) off on average, mostly too small, which passes our bar of 25%. LAK's and HSE06's were 12% off. In amorphous InGaZnO₄, ZnGa₂O₄ and ZnAl₂O₄, seven separations of O 1s from a metal's line, less the same in that metal's own oxide, were 92% (0.23 eV) off in r²SCAN, which misses that bar, though the sources themselves scatter by 0.1 to 0.3 eV. The shifts of metal–metal bonds in GaSe and InSe had the right sign and were 33% too small, but are too few for a test. No shift at a vacancy or a hydride was checked."], "members": [{"member": "cell 1, site 106, O 162 (In3)", "r²SCAN": 2.2, "LAK": 2.34, "HSE06": 2.27}, {"member": "cell 1, site 144, O 123 (In2)", "r²SCAN": 1.69, "LAK": 1.85, "HSE06": 1.72}, {"member": "cell 1, site 74, O 117 (In2Ga)", "r²SCAN": 2.07, "LAK": 2.22, "HSE06": 2.1}, {"member": "cell 1, site 85, O 72 (In3)", "r²SCAN": 1.71, "LAK": 1.86, "HSE06": 1.74}, {"member": "cell 2, site 107, O 98 (In2Zn)", "r²SCAN": 1.77, "LAK": 1.93, "HSE06": 1.78}, {"member": "cell 2, site 152, O 114 (In3)", "note": "Its form leaves a lasting rearrangement of the film.", "r²SCAN": 1.24, "LAK": 1.4, "HSE06": 1.26}, {"member": "cell 2, site 155, O 76 (In3)", "r²SCAN": 1.74, "LAK": 1.92, "HSE06": 1.78}, {"member": "cell 2, site 84, O 93 (InZn2)", "note": "Its form leaves a lasting rearrangement of the film.", "r²SCAN": 1.03, "LAK": 1.13, "HSE06": 1.04}, {"member": "cell 3, site 115, O 75 (InGaZn)", "r²SCAN": 1.36, "LAK": 1.47, "HSE06": 1.36}, {"member": "cell 3, site 140, O 79 (InZn2)", "r²SCAN": 1.62, "LAK": 1.72, "HSE06": 1.61}, {"member": "cell 3, site 146, O 162 (InGaZn)", "r²SCAN": 1.61, "LAK": 1.72, "HSE06": 1.59}, {"member": "cell 3, site 80, O 167 (In3)", "r²SCAN": 2.21, "LAK": 2.38, "HSE06": 2.23}, {"member": "cell 4, site 132, O 119 (Ga2)", "r²SCAN": 1.61, "LAK": 1.74, "HSE06": 1.61}, {"member": "cell 4, site 151, O 157 (In2Zn)", "r²SCAN": 1.75, "LAK": 1.91, "HSE06": 1.76}, {"member": "cell 4, site 159, O 138 (InZn)", "r²SCAN": 0.95, "LAK": 1.1, "HSE06": 0.96}, {"member": "cell 4, site 79, O 76 (GaZn)", "note": "Its form relaxes to another structure in HSE06.", "r²SCAN": 1.25, "LAK": 1.34, "HSE06": 1.27}, {"member": "cell 5, site 146, O 75 (InGa)", "r²SCAN": 2.35, "LAK": 2.44, "HSE06": 2.37}, {"member": "cell 5, site 170, O 143 (In2Ga)", "r²SCAN": 1.44, "LAK": 1.54, "HSE06": 1.43}, {"member": "cell 5, site 77, O 85 (In2Zn)", "r²SCAN": 1.53, "LAK": 1.68, "HSE06": 1.55}, {"member": "cell 5, site 92, O 89 (In3)", "r²SCAN": 1.8, "LAK": 1.94, "HSE06": 1.84}, {"member": "cell 6, site 108, O 81 (In2Zn)", "note": "Its form leaves a lasting rearrangement of the film.", "r²SCAN": 1.12, "LAK": 1.24, "HSE06": 1.14}, {"member": "cell 6, site 131, O 82 (InGaZn)", "note": "Its form lies over another that a wider search found at its site.", "r²SCAN": 1.55, "LAK": 1.67, "HSE06": 1.57}, {"member": "cell 6, site 140, O 162 (GaZn2)", "r²SCAN": 1.88, "LAK": 2.0, "HSE06": 1.9}, {"member": "cell 6, site 99, O 114 (In2Zn)", "r²SCAN": 1.41, "LAK": 1.54, "HSE06": 1.43}, {"member": "cell 7, site 111, O 170 (InGaZn)", "r²SCAN": 1.42, "LAK": 1.56, "HSE06": 1.44}, {"member": "cell 7, site 149, O 78 (In2Zn)", "note": "Its form lies over another that a wider search found at its site.", "r²SCAN": 1.58, "LAK": 1.71, "HSE06": 1.59}, {"member": "cell 7, site 149, from a later search, O 78 (In2Zn)", "note": "Its form leaves a lasting rearrangement of the film.", "r²SCAN": 1.29, "LAK": 1.4, "HSE06": 1.29}, {"member": "cell 7, site 160, O 169 (Ga2)", "r²SCAN": 2.16, "LAK": 2.31, "HSE06": 2.2}, {"member": "cell 7, site 90, O 109 (In3)", "note": "Its form lies over another that a wider search found at its site.", "r²SCAN": 1.88, "LAK": 2.08, "HSE06": 1.94}, {"member": "cell 8, site 120, O 87 (InGa)", "note": "Its form leaves a lasting rearrangement of the film. Its form lies over another that a wider search found at its site.", "r²SCAN": 1.61, "LAK": 1.74, "HSE06": 1.63}, {"member": "cell 8, site 126, O 79 (InZn2)", "note": "Its form leaves a lasting rearrangement of the film.", "r²SCAN": 1.82, "LAK": 1.97, "HSE06": 1.83}, {"member": "cell 8, site 147, O 121 (In2)", "r²SCAN": 1.69, "LAK": 1.85, "HSE06": 1.7}, {"member": "cell 8, site 152, O 155 (In3)", "note": "Its form leaves a lasting rearrangement of the film.", "r²SCAN": 0.73, "LAK": 0.87, "HSE06": 0.71}], "agreement": {"margin": 0.05, "all methods": {"on_each_member's_sign": {"agree": 33, "disagree": 0}, "on_each_pair's_order": {"agree": 479, "disagree": 0, "too_close_to_tell": 49}}, "LAK against r²SCAN": {"on_each_member's_sign": {"agree": 33, "disagree": 0}, "on_each_pair's_order": {"agree": 482, "disagree": 0, "too_close_to_tell": 46}, "mean_difference": 0.136, "mean_absolute_difference_as_percent_of_the_mean_size": 8.5, "mean_absolute_difference_in_changes_between_members_as_percent_of_their_mean_size": 7.2}, "HSE06 against r²SCAN": {"on_each_member's_sign": {"agree": 33, "disagree": 0}, "on_each_pair's_order": {"agree": 483, "disagree": 0, "too_close_to_tell": 45}, "mean_difference": 0.0173, "mean_absolute_difference_as_percent_of_the_mean_size": 1.3, "mean_absolute_difference_in_changes_between_members_as_percent_of_their_mean_size": 5.0}}}, {"quantity": "the Ga 2p shift of the nearest metal to an H on metal at charge −1, with the hole, in eV", "methods_and_checks": ["Plane-wave PAW DFT in VASP 6.6.1, with the potentials In_d, Ga_d_GW, Zn, O and H, at 450 eV, in a periodic amorphous cell of about 72 metal atoms, made self-consistent at the one k-point (¼, ¼, ¼). Each run begins with a rough one in PBEsol, which in a charged cell gives a BRMIX warning, as it starts from neutral atoms. Every run is a single point at a structure that r²SCAN relaxed in our DFT code, in a cell that a learned potential had quenched. A defect's structure is a minimum from a search about one site. It needn't be the lowest there, nor its charge the stable one. The cell has one defect for about 100 O, and a uniform background cancels any charge. Its O are matched to the perfect film's by the least movement, which also names any vacant site, and a distance from the defect is from the nearest of that site and its H. r²SCAN and LAK are meta-GGAs, and HSE06 is a screened hybrid. A shift is a core electron's binding energy, as XPS sees it, less its element's mean in the perfect cell. An initial-state shift has no hole, and is that of the depth of r²SCAN's 1s level, for the metals too. A shift with the hole comes from the cost in total energy of taking an electron from one atom's O 1s, In 3d, Ga 2p or Zn 2p shell and out of the cell, while the valence electrons relax, without spin, and the atoms and the other core electrons are held. That cost less the 1s level's depth is set against its mean over eight O, or two atoms of that metal, drawn at random from the perfect cell, and the difference is added to the initial-state shift. A defect's cell is aligned with the perfect one on the levels of the half of the atoms that lie furthest from the defect. The atoms described are any hydroxyl's O, the nearest metal to any H on metal and, where electrons are trapped, the nearby metal or pair of metals whose spheres gain most s electrons in r²SCAN. Beside an H, those must also match the metals that hold the electrons in our DFT code. If that leaves no O or no metal, the most changed one is added, which is that within 4 Å whose 1s level the defect moves most, up or down. In, Ga and Zn count as bonded to O within 2.65, 2.35 and 2.5 Å, and to H within 2.45, 2.2 and 2.25, and H to O within 1.3. An initial-state shift can have the wrong sign beside a defect: in our first 450 or so defects, r²SCAN's hole added 0.4 to 1.0 eV at a hydroxyl, and took 0.3 to 1.0 eV from a metal with trapped electrons, 0.2 ± 0.1 from a hydride's metal and 0.1 ± 0.2 from an O beside a vacancy. Beside a charged defect that was alone, with no free carriers, the shifts would be roughly 0.2 eV higher for each positive charge and lower for each negative one, which can be 100% of them, and that isn't added. The few drawn atoms leave the zero of the shifts with a hole unsure by about 0.04 eV, or 8% of a shift of 0.5 eV. In five defects' cells, a cutoff of 600 eV or four k-points moved r²SCAN's shifts by at most 0.01 eV, or 2% of their mean size. Between gases, such shifts were within about 5% of those of PySCF with all electrons, though each metal had only two or three gases. No larger cell was tried, and no second code has repeated a film. Against hydroxyls' measured O 1s shifts in eight crystalline hydroxides and oxyhydroxides, r²SCAN's were 14% (0.16 eV) off on average, mostly too small, which passes our bar of 25%. LAK's and HSE06's were 12% off. In amorphous InGaZnO₄, ZnGa₂O₄ and ZnAl₂O₄, seven separations of O 1s from a metal's line, less the same in that metal's own oxide, were 92% (0.23 eV) off in r²SCAN, which misses that bar, though the sources themselves scatter by 0.1 to 0.3 eV. The shifts of metal–metal bonds in GaSe and InSe had the right sign and were 33% too small, but are too few for a test. No shift at a vacancy or a hydride was checked."], "members": [{"member": "cell 1, site 144, Ga 40 (4 O and 1 H)", "note": "Its form is of a sort that usually isn't the lowest at this charge.", "r²SCAN": -0.23, "LAK": -0.27, "HSE06": -0.25}, {"member": "cell 1, site 74, Ga 51 (4 O and 1 H)", "note": "Its form is of a sort that usually isn't the lowest at this charge.", "r²SCAN": 0.02, "LAK": 0.0, "HSE06": 0.02}, {"member": "cell 2, site 152, Ga 40 (3 O and 1 H)", "note": "Its form leaves a lasting rearrangement of the film. Its form is of a sort that usually isn't the lowest at this charge.", "r²SCAN": -0.32, "LAK": -0.33, "HSE06": -0.35}, {"member": "cell 3, site 115, Ga 40 (4 O and 1 H)", "note": "Its form is of a sort that usually isn't the lowest at this charge.", "r²SCAN": 0.07, "LAK": 0.09, "HSE06": 0.08}, {"member": "cell 4, site 79, Ga 49 (3 O and 1 H)", "note": "Its form is of a sort that usually isn't the lowest at this charge.", "r²SCAN": -0.1, "LAK": -0.12, "HSE06": -0.12}, {"member": "cell 6, site 131, Ga 53 (3 O and 1 H)", "note": "Its form leaves a lasting rearrangement of the film. Its form is of a sort that usually isn't the lowest at this charge.", "r²SCAN": 0.28, "LAK": 0.27, "HSE06": 0.26}, {"member": "cell 7, site 160, Ga 41 (4 O and 1 H)", "note": "Its form is of a sort that usually isn't the lowest at this charge.", "r²SCAN": 0.04, "LAK": 0.06, "HSE06": 0.05}, {"member": "cell 8, site 126, Ga 39 (5 O and 1 H)", "note": "Its form is of a sort that usually isn't the lowest at this charge.", "r²SCAN": -0.83, "LAK": -0.78, "HSE06": -0.88}], "agreement": {"margin": 0.05, "all methods": {"on_each_member's_sign": {"agree": 6, "disagree": 0, "too_close_to_tell": 2}, "on_each_pair's_order": {"agree": 25, "disagree": 0, "too_close_to_tell": 3}}, "LAK against r²SCAN": {"on_each_member's_sign": {"agree": 6, "disagree": 0, "too_close_to_tell": 2}, "on_each_pair's_order": {"agree": 25, "disagree": 0, "too_close_to_tell": 3}, "mean_difference": -0.00125, "mean_absolute_difference_as_percent_of_the_mean_size": 10.1, "mean_absolute_difference_in_changes_between_members_as_percent_of_their_mean_size": 8.9}, "HSE06 against r²SCAN": {"on_each_member's_sign": {"agree": 6, "disagree": 0, "too_close_to_tell": 2}, "on_each_pair's_order": {"agree": 25, "disagree": 0, "too_close_to_tell": 3}, "mean_difference": -0.015, "mean_absolute_difference_as_percent_of_the_mean_size": 8.5, "mean_absolute_difference_in_changes_between_members_as_percent_of_their_mean_size": 6.4}}}, {"quantity": "the Zn 2p shift of the most changed metal within 4 Å at charge +1, with the hole, in eV", "methods_and_checks": ["Plane-wave PAW DFT in VASP 6.6.1, with the potentials In_d, Ga_d_GW, Zn, O and H, at 450 eV, in a periodic amorphous cell of about 72 metal atoms, made self-consistent at the one k-point (¼, ¼, ¼). Each run begins with a rough one in PBEsol, which in a charged cell gives a BRMIX warning, as it starts from neutral atoms. Every run is a single point at a structure that r²SCAN relaxed in our DFT code, in a cell that a learned potential had quenched. A defect's structure is a minimum from a search about one site. It needn't be the lowest there, nor its charge the stable one. The cell has one defect for about 100 O, and a uniform background cancels any charge. Its O are matched to the perfect film's by the least movement, which also names any vacant site, and a distance from the defect is from the nearest of that site and its H. r²SCAN and LAK are meta-GGAs, and HSE06 is a screened hybrid. A shift is a core electron's binding energy, as XPS sees it, less its element's mean in the perfect cell. An initial-state shift has no hole, and is that of the depth of r²SCAN's 1s level, for the metals too. A shift with the hole comes from the cost in total energy of taking an electron from one atom's O 1s, In 3d, Ga 2p or Zn 2p shell and out of the cell, while the valence electrons relax, without spin, and the atoms and the other core electrons are held. That cost less the 1s level's depth is set against its mean over eight O, or two atoms of that metal, drawn at random from the perfect cell, and the difference is added to the initial-state shift. A defect's cell is aligned with the perfect one on the levels of the half of the atoms that lie furthest from the defect. The atoms described are any hydroxyl's O, the nearest metal to any H on metal and, where electrons are trapped, the nearby metal or pair of metals whose spheres gain most s electrons in r²SCAN. Beside an H, those must also match the metals that hold the electrons in our DFT code. If that leaves no O or no metal, the most changed one is added, which is that within 4 Å whose 1s level the defect moves most, up or down. In, Ga and Zn count as bonded to O within 2.65, 2.35 and 2.5 Å, and to H within 2.45, 2.2 and 2.25, and H to O within 1.3. An initial-state shift can have the wrong sign beside a defect: in our first 450 or so defects, r²SCAN's hole added 0.4 to 1.0 eV at a hydroxyl, and took 0.3 to 1.0 eV from a metal with trapped electrons, 0.2 ± 0.1 from a hydride's metal and 0.1 ± 0.2 from an O beside a vacancy. Beside a charged defect that was alone, with no free carriers, the shifts would be roughly 0.2 eV higher for each positive charge and lower for each negative one, which can be 100% of them, and that isn't added. The few drawn atoms leave the zero of the shifts with a hole unsure by about 0.04 eV, or 8% of a shift of 0.5 eV. In five defects' cells, a cutoff of 600 eV or four k-points moved r²SCAN's shifts by at most 0.01 eV, or 2% of their mean size. Between gases, such shifts were within about 5% of those of PySCF with all electrons, though each metal had only two or three gases. No larger cell was tried, and no second code has repeated a film. Against hydroxyls' measured O 1s shifts in eight crystalline hydroxides and oxyhydroxides, r²SCAN's were 14% (0.16 eV) off on average, mostly too small, which passes our bar of 25%. LAK's and HSE06's were 12% off. In amorphous InGaZnO₄, ZnGa₂O₄ and ZnAl₂O₄, seven separations of O 1s from a metal's line, less the same in that metal's own oxide, were 92% (0.23 eV) off in r²SCAN, which misses that bar, though the sources themselves scatter by 0.1 to 0.3 eV. The shifts of metal–metal bonds in GaSe and InSe had the right sign and were 33% too small, but are too few for a test. No shift at a vacancy or a hydride was checked."], "members": [{"member": "cell 1, site 144, Zn 68 (3 O)", "r²SCAN": 0.09, "LAK": 0.09, "HSE06": 0.11}, {"member": "cell 2, site 84, Zn 54 (4 O)", "note": "Its form leaves a lasting rearrangement of the film.", "r²SCAN": 0.32, "LAK": 0.3, "HSE06": 0.39}, {"member": "cell 3, site 140, Zn 55 (4 O)", "r²SCAN": 0.21, "LAK": 0.21, "HSE06": 0.25}, {"member": "cell 4, site 79, Zn 60 (3 O)", "note": "Its form relaxes to another structure in HSE06.", "r²SCAN": 0.67, "LAK": 0.68, "HSE06": 0.72}, {"member": "cell 6, site 140, Zn 69 (4 O)", "r²SCAN": 0.22, "LAK": 0.2, "HSE06": 0.21}, {"member": "cell 6, site 99, Zn 58 (5 O)", "r²SCAN": 0.15, "LAK": 0.2, "HSE06": 0.13}, {"member": "cell 8, site 152, Zn 60 (4 O)", "note": "Its form leaves a lasting rearrangement of the film.", "r²SCAN": -0.05, "LAK": -0.05, "HSE06": -0.04}], "agreement": {"margin": 0.05, "all methods": {"on_each_member's_sign": {"agree": 6, "disagree": 0, "too_close_to_tell": 1}, "on_each_pair's_order": {"agree": 17, "disagree": 0, "too_close_to_tell": 4}}, "LAK against r²SCAN": {"on_each_member's_sign": {"agree": 6, "disagree": 0, "too_close_to_tell": 1}, "on_each_pair's_order": {"agree": 18, "disagree": 0, "too_close_to_tell": 3}, "mean_difference": 0.00286, "mean_absolute_difference_as_percent_of_the_mean_size": 5.8, "mean_absolute_difference_in_changes_between_members_as_percent_of_their_mean_size": 10.0}, "HSE06 against r²SCAN": {"on_each_member's_sign": {"agree": 6, "disagree": 0, "too_close_to_tell": 1}, "on_each_pair's_order": {"agree": 19, "disagree": 0, "too_close_to_tell": 2}, "mean_difference": 0.0229, "mean_absolute_difference_as_percent_of_the_mean_size": 12.9, "mean_absolute_difference_in_changes_between_members_as_percent_of_their_mean_size": 15.6}}}, {"quantity": "the Zn 2p shift of the nearest metal to an H on metal at charge −1, with the hole, in eV", "methods_and_checks": ["Plane-wave PAW DFT in VASP 6.6.1, with the potentials In_d, Ga_d_GW, Zn, O and H, at 450 eV, in a periodic amorphous cell of about 72 metal atoms, made self-consistent at the one k-point (¼, ¼, ¼). Each run begins with a rough one in PBEsol, which in a charged cell gives a BRMIX warning, as it starts from neutral atoms. Every run is a single point at a structure that r²SCAN relaxed in our DFT code, in a cell that a learned potential had quenched. A defect's structure is a minimum from a search about one site. It needn't be the lowest there, nor its charge the stable one. The cell has one defect for about 100 O, and a uniform background cancels any charge. Its O are matched to the perfect film's by the least movement, which also names any vacant site, and a distance from the defect is from the nearest of that site and its H. r²SCAN and LAK are meta-GGAs, and HSE06 is a screened hybrid. A shift is a core electron's binding energy, as XPS sees it, less its element's mean in the perfect cell. An initial-state shift has no hole, and is that of the depth of r²SCAN's 1s level, for the metals too. A shift with the hole comes from the cost in total energy of taking an electron from one atom's O 1s, In 3d, Ga 2p or Zn 2p shell and out of the cell, while the valence electrons relax, without spin, and the atoms and the other core electrons are held. That cost less the 1s level's depth is set against its mean over eight O, or two atoms of that metal, drawn at random from the perfect cell, and the difference is added to the initial-state shift. A defect's cell is aligned with the perfect one on the levels of the half of the atoms that lie furthest from the defect. The atoms described are any hydroxyl's O, the nearest metal to any H on metal and, where electrons are trapped, the nearby metal or pair of metals whose spheres gain most s electrons in r²SCAN. Beside an H, those must also match the metals that hold the electrons in our DFT code. If that leaves no O or no metal, the most changed one is added, which is that within 4 Å whose 1s level the defect moves most, up or down. In, Ga and Zn count as bonded to O within 2.65, 2.35 and 2.5 Å, and to H within 2.45, 2.2 and 2.25, and H to O within 1.3. An initial-state shift can have the wrong sign beside a defect: in our first 450 or so defects, r²SCAN's hole added 0.4 to 1.0 eV at a hydroxyl, and took 0.3 to 1.0 eV from a metal with trapped electrons, 0.2 ± 0.1 from a hydride's metal and 0.1 ± 0.2 from an O beside a vacancy. Beside a charged defect that was alone, with no free carriers, the shifts would be roughly 0.2 eV higher for each positive charge and lower for each negative one, which can be 100% of them, and that isn't added. The few drawn atoms leave the zero of the shifts with a hole unsure by about 0.04 eV, or 8% of a shift of 0.5 eV. In five defects' cells, a cutoff of 600 eV or four k-points moved r²SCAN's shifts by at most 0.01 eV, or 2% of their mean size. Between gases, such shifts were within about 5% of those of PySCF with all electrons, though each metal had only two or three gases. No larger cell was tried, and no second code has repeated a film. Against hydroxyls' measured O 1s shifts in eight crystalline hydroxides and oxyhydroxides, r²SCAN's were 14% (0.16 eV) off on average, mostly too small, which passes our bar of 25%. LAK's and HSE06's were 12% off. In amorphous InGaZnO₄, ZnGa₂O₄ and ZnAl₂O₄, seven separations of O 1s from a metal's line, less the same in that metal's own oxide, were 92% (0.23 eV) off in r²SCAN, which misses that bar, though the sources themselves scatter by 0.1 to 0.3 eV. The shifts of metal–metal bonds in GaSe and InSe had the right sign and were 33% too small, but are too few for a test. No shift at a vacancy or a hydride was checked."], "members": [{"member": "cell 1, site 85, Zn 70 (3 O and 1 H)", "note": "Its form is of a sort that usually isn't the lowest at this charge.", "r²SCAN": 0.06, "LAK": 0.08, "HSE06": 0.01}, {"member": "cell 2, site 107, Zn 57 (3 O and 1 H)", "note": "Its form leaves a lasting rearrangement of the film. Its form is of a sort that usually isn't the lowest at this charge.", "r²SCAN": -0.29, "LAK": -0.39, "HSE06": -0.29}, {"member": "cell 2, site 84, Zn 54 (3 O and 1 H)", "note": "Its form is of a sort that usually isn't the lowest at this charge.", "r²SCAN": -0.09, "LAK": -0.16, "HSE06": -0.08}, {"member": "cell 3, site 146, Zn 70 (3 O and 1 H)", "note": "Its form leaves a lasting rearrangement of the film. Its form is of a sort that usually isn't the lowest at this charge.", "r²SCAN": 0.26, "LAK": 0.22, "HSE06": 0.27}, {"member": "cell 4, site 132, Zn 59 (4 O and 1 H)", "note": "Its form is of a sort that usually isn't the lowest at this charge.", "r²SCAN": -0.19, "LAK": -0.24, "HSE06": -0.22}, {"member": "cell 4, site 151, Zn 58 (4 O and 1 H)", "note": "Its form is of a sort that usually isn't the lowest at this charge.", "r²SCAN": -0.1, "LAK": -0.09, "HSE06": -0.14}, {"member": "cell 4, site 159, Zn 65 (3 O and 1 H)", "note": "Its form leaves a lasting rearrangement of the film. Its form is of a sort that usually isn't the lowest at this charge.", "r²SCAN": 0.04, "LAK": 0.04, "HSE06": 0.04}, {"member": "cell 5, site 170, Zn 59 (3 O and 1 H)", "note": "Its form is of a sort that usually isn't the lowest at this charge.", "r²SCAN": -0.09, "LAK": -0.1, "HSE06": -0.15}, {"member": "cell 6, site 108, Zn 54 (3 O and 1 H)", "note": "Its form is of a sort that usually isn't the lowest at this charge.", "r²SCAN": -0.02, "LAK": -0.03, "HSE06": -0.07}, {"member": "cell 6, site 140, Zn 69 (3 O and 1 H)", "note": "Its form is of a sort that usually isn't the lowest at this charge.", "r²SCAN": -0.52, "LAK": -0.57, "HSE06": -0.56}], "agreement": {"margin": 0.05, "all methods": {"on_each_member's_sign": {"agree": 7, "disagree": 0, "too_close_to_tell": 3}, "on_each_pair's_order": {"agree": 40, "disagree": 2, "too_close_to_tell": 3}}, "LAK against r²SCAN": {"on_each_member's_sign": {"agree": 8, "disagree": 0, "too_close_to_tell": 2}, "on_each_pair's_order": {"agree": 41, "disagree": 0, "too_close_to_tell": 4}, "mean_difference": -0.03, "mean_absolute_difference_as_percent_of_the_mean_size": 21.7, "mean_absolute_difference_in_changes_between_members_as_percent_of_their_mean_size": 18.8}, "HSE06 against r²SCAN": {"on_each_member's_sign": {"agree": 7, "disagree": 0, "too_close_to_tell": 3}, "on_each_pair's_order": {"agree": 40, "disagree": 0, "too_close_to_tell": 5}, "mean_difference": -0.025, "mean_absolute_difference_as_percent_of_the_mean_size": 17.5, "mean_absolute_difference_in_changes_between_members_as_percent_of_their_mean_size": 13.2}}}, {"quantity": "the Ga 2p shift of the most changed metal within 4 Å at charge +1, with the hole, in eV", "methods_and_checks": ["Plane-wave PAW DFT in VASP 6.6.1, with the potentials In_d, Ga_d_GW, Zn, O and H, at 450 eV, in a periodic amorphous cell of about 72 metal atoms, made self-consistent at the one k-point (¼, ¼, ¼). Each run begins with a rough one in PBEsol, which in a charged cell gives a BRMIX warning, as it starts from neutral atoms. Every run is a single point at a structure that r²SCAN relaxed in our DFT code, in a cell that a learned potential had quenched. A defect's structure is a minimum from a search about one site. It needn't be the lowest there, nor its charge the stable one. The cell has one defect for about 100 O, and a uniform background cancels any charge. Its O are matched to the perfect film's by the least movement, which also names any vacant site, and a distance from the defect is from the nearest of that site and its H. r²SCAN and LAK are meta-GGAs, and HSE06 is a screened hybrid. A shift is a core electron's binding energy, as XPS sees it, less its element's mean in the perfect cell. An initial-state shift has no hole, and is that of the depth of r²SCAN's 1s level, for the metals too. A shift with the hole comes from the cost in total energy of taking an electron from one atom's O 1s, In 3d, Ga 2p or Zn 2p shell and out of the cell, while the valence electrons relax, without spin, and the atoms and the other core electrons are held. That cost less the 1s level's depth is set against its mean over eight O, or two atoms of that metal, drawn at random from the perfect cell, and the difference is added to the initial-state shift. A defect's cell is aligned with the perfect one on the levels of the half of the atoms that lie furthest from the defect. The atoms described are any hydroxyl's O, the nearest metal to any H on metal and, where electrons are trapped, the nearby metal or pair of metals whose spheres gain most s electrons in r²SCAN. Beside an H, those must also match the metals that hold the electrons in our DFT code. If that leaves no O or no metal, the most changed one is added, which is that within 4 Å whose 1s level the defect moves most, up or down. In, Ga and Zn count as bonded to O within 2.65, 2.35 and 2.5 Å, and to H within 2.45, 2.2 and 2.25, and H to O within 1.3. An initial-state shift can have the wrong sign beside a defect: in our first 450 or so defects, r²SCAN's hole added 0.4 to 1.0 eV at a hydroxyl, and took 0.3 to 1.0 eV from a metal with trapped electrons, 0.2 ± 0.1 from a hydride's metal and 0.1 ± 0.2 from an O beside a vacancy. Beside a charged defect that was alone, with no free carriers, the shifts would be roughly 0.2 eV higher for each positive charge and lower for each negative one, which can be 100% of them, and that isn't added. The few drawn atoms leave the zero of the shifts with a hole unsure by about 0.04 eV, or 8% of a shift of 0.5 eV. In five defects' cells, a cutoff of 600 eV or four k-points moved r²SCAN's shifts by at most 0.01 eV, or 2% of their mean size. Between gases, such shifts were within about 5% of those of PySCF with all electrons, though each metal had only two or three gases. No larger cell was tried, and no second code has repeated a film. Against hydroxyls' measured O 1s shifts in eight crystalline hydroxides and oxyhydroxides, r²SCAN's were 14% (0.16 eV) off on average, mostly too small, which passes our bar of 25%. LAK's and HSE06's were 12% off. In amorphous InGaZnO₄, ZnGa₂O₄ and ZnAl₂O₄, seven separations of O 1s from a metal's line, less the same in that metal's own oxide, were 92% (0.23 eV) off in r²SCAN, which misses that bar, though the sources themselves scatter by 0.1 to 0.3 eV. The shifts of metal–metal bonds in GaSe and InSe had the right sign and were 33% too small, but are too few for a test. No shift at a vacancy or a hydride was checked."], "members": [{"member": "cell 3, site 115, Ga 37 (5 O)", "r²SCAN": 0.07, "LAK": 0.11, "HSE06": 0.08}, {"member": "cell 3, site 146, Ga 45 (5 O)", "r²SCAN": 0.13, "LAK": 0.15, "HSE06": 0.13}, {"member": "cell 5, site 146, Ga 51 (4 O)", "r²SCAN": 0.51, "LAK": 0.5, "HSE06": 0.56}, {"member": "cell 7, site 111, Ga 49 (4 O)", "r²SCAN": 0.33, "LAK": 0.35, "HSE06": 0.36}, {"member": "cell 7, site 160, Ga 53 (4 O)", "r²SCAN": 0.09, "LAK": 0.1, "HSE06": 0.1}, {"member": "cell 8, site 120, Ga 37 (4 O)", "note": "Its form leaves a lasting rearrangement of the film. Its form lies over another that a wider search found at its site.", "r²SCAN": -0.05, "LAK": -0.05, "HSE06": -0.04}, {"member": "cell 8, site 147, Ga 45 (4 O)", "r²SCAN": 0.78, "LAK": 0.84, "HSE06": 0.82}], "agreement": {"margin": 0.05, "all methods": {"on_each_member's_sign": {"agree": 6, "disagree": 0, "too_close_to_tell": 1}, "on_each_pair's_order": {"agree": 18, "disagree": 0, "too_close_to_tell": 3}}, "LAK against r²SCAN": {"on_each_member's_sign": {"agree": 6, "disagree": 0, "too_close_to_tell": 1}, "on_each_pair's_order": {"agree": 18, "disagree": 0, "too_close_to_tell": 3}, "mean_difference": 0.02, "mean_absolute_difference_as_percent_of_the_mean_size": 8.2, "mean_absolute_difference_in_changes_between_members_as_percent_of_their_mean_size": 8.3}, "HSE06 against r²SCAN": {"on_each_member's_sign": {"agree": 6, "disagree": 0, "too_close_to_tell": 1}, "on_each_pair's_order": {"agree": 18, "disagree": 0, "too_close_to_tell": 3}, "mean_difference": 0.0214, "mean_absolute_difference_as_percent_of_the_mean_size": 7.7, "mean_absolute_difference_in_changes_between_members_as_percent_of_their_mean_size": 6.4}}}, {"quantity": "the Ga 2p shift of a metal with a share of the trapped electrons at charge −1 (with two electrons trapped on metals), with the hole, in eV", "methods_and_checks": ["Plane-wave PAW DFT in VASP 6.6.1, with the potentials In_d, Ga_d_GW, Zn, O and H, at 450 eV, in a periodic amorphous cell of about 72 metal atoms, made self-consistent at the one k-point (¼, ¼, ¼). Each run begins with a rough one in PBEsol, which in a charged cell gives a BRMIX warning, as it starts from neutral atoms. Every run is a single point at a structure that r²SCAN relaxed in our DFT code, in a cell that a learned potential had quenched. A defect's structure is a minimum from a search about one site. It needn't be the lowest there, nor its charge the stable one. The cell has one defect for about 100 O, and a uniform background cancels any charge. Its O are matched to the perfect film's by the least movement, which also names any vacant site, and a distance from the defect is from the nearest of that site and its H. r²SCAN and LAK are meta-GGAs, and HSE06 is a screened hybrid. A shift is a core electron's binding energy, as XPS sees it, less its element's mean in the perfect cell. An initial-state shift has no hole, and is that of the depth of r²SCAN's 1s level, for the metals too. A shift with the hole comes from the cost in total energy of taking an electron from one atom's O 1s, In 3d, Ga 2p or Zn 2p shell and out of the cell, while the valence electrons relax, without spin, and the atoms and the other core electrons are held. That cost less the 1s level's depth is set against its mean over eight O, or two atoms of that metal, drawn at random from the perfect cell, and the difference is added to the initial-state shift. A defect's cell is aligned with the perfect one on the levels of the half of the atoms that lie furthest from the defect. The atoms described are any hydroxyl's O, the nearest metal to any H on metal and, where electrons are trapped, the nearby metal or pair of metals whose spheres gain most s electrons in r²SCAN. Beside an H, those must also match the metals that hold the electrons in our DFT code. If that leaves no O or no metal, the most changed one is added, which is that within 4 Å whose 1s level the defect moves most, up or down. In, Ga and Zn count as bonded to O within 2.65, 2.35 and 2.5 Å, and to H within 2.45, 2.2 and 2.25, and H to O within 1.3. An initial-state shift can have the wrong sign beside a defect: in our first 450 or so defects, r²SCAN's hole added 0.4 to 1.0 eV at a hydroxyl, and took 0.3 to 1.0 eV from a metal with trapped electrons, 0.2 ± 0.1 from a hydride's metal and 0.1 ± 0.2 from an O beside a vacancy. Beside a charged defect that was alone, with no free carriers, the shifts would be roughly 0.2 eV higher for each positive charge and lower for each negative one, which can be 100% of them, and that isn't added. The few drawn atoms leave the zero of the shifts with a hole unsure by about 0.04 eV, or 8% of a shift of 0.5 eV. In five defects' cells, a cutoff of 600 eV or four k-points moved r²SCAN's shifts by at most 0.01 eV, or 2% of their mean size. Between gases, such shifts were within about 5% of those of PySCF with all electrons, though each metal had only two or three gases. No larger cell was tried, and no second code has repeated a film. Against hydroxyls' measured O 1s shifts in eight crystalline hydroxides and oxyhydroxides, r²SCAN's were 14% (0.16 eV) off on average, mostly too small, which passes our bar of 25%. LAK's and HSE06's were 12% off. In amorphous InGaZnO₄, ZnGa₂O₄ and ZnAl₂O₄, seven separations of O 1s from a metal's line, less the same in that metal's own oxide, were 92% (0.23 eV) off in r²SCAN, which misses that bar, though the sources themselves scatter by 0.1 to 0.3 eV. The shifts of metal–metal bonds in GaSe and InSe had the right sign and were 33% too small, but are too few for a test. No shift at a vacancy or a hydride was checked."], "members": [{"member": "cell 3, site 80, Ga 52 (3 O)", "note": "Its form is shallow in r²SCAN, and may ionise in a larger cell. Its form leaves a lasting rearrangement of the film. Its form is of a sort that in HSE06 is almost never as stable as charge +1, except in Ga-rich films with no In.", "r²SCAN": -0.78, "LAK": -0.86, "HSE06": -0.84}, {"member": "cell 5, site 170, Ga 52 (3 O)", "note": "Its form is shallow in r²SCAN, and may ionise in a larger cell. Its form lies over another that a wider search found at its site. Its form is of a sort that in HSE06 is almost never as stable as charge +1, except in Ga-rich films with no In.", "r²SCAN": -0.5, "LAK": -0.53, "HSE06": -0.52}, {"member": "cell 5, site 92, Ga 41 (3 O)", "note": "Its form is of a sort that in HSE06 is almost never as stable as charge +1, except in Ga-rich films with no In.", "r²SCAN": -0.57, "LAK": -0.59, "HSE06": -0.62}, {"member": "cell 7, site 160, Ga 40 (3 O)", "note": "Its form leaves a lasting rearrangement of the film. Its form is of a sort that in HSE06 is almost never as stable as charge +1, except in Ga-rich films with no In. Its form relaxes to another structure in HSE06.", "r²SCAN": -0.15, "LAK": -0.18, "HSE06": -0.15}, {"member": "cell 7, site 90, Ga 40 (3 O)", "note": "Its form leaves a lasting rearrangement of the film. Its form is of a sort that in HSE06 is almost never as stable as charge +1, except in Ga-rich films with no In.", "r²SCAN": -0.17, "LAK": -0.21, "HSE06": -0.18}], "agreement": {"margin": 0.05, "all methods": {"on_each_member's_sign": {"agree": 5, "disagree": 0}, "on_each_pair's_order": {"agree": 9, "disagree": 0, "too_close_to_tell": 1}}, "LAK against r²SCAN": {"on_each_member's_sign": {"agree": 5, "disagree": 0}, "on_each_pair's_order": {"agree": 9, "disagree": 0, "too_close_to_tell": 1}, "mean_difference": -0.04, "mean_absolute_difference_as_percent_of_the_mean_size": 9.2, "mean_absolute_difference_in_changes_between_members_as_percent_of_their_mean_size": 7.8}, "HSE06 against r²SCAN": {"on_each_member's_sign": {"agree": 5, "disagree": 0}, "on_each_pair's_order": {"agree": 9, "disagree": 0, "too_close_to_tell": 1}, "mean_difference": -0.028, "mean_absolute_difference_as_percent_of_the_mean_size": 6.5, "mean_absolute_difference_in_changes_between_members_as_percent_of_their_mean_size": 9.6}}}, {"quantity": "the Zn 2p shift of a metal with a share of the trapped electrons at charge −1 (with two electrons trapped on metals), with the hole, in eV", "methods_and_checks": ["Plane-wave PAW DFT in VASP 6.6.1, with the potentials In_d, Ga_d_GW, Zn, O and H, at 450 eV, in a periodic amorphous cell of about 72 metal atoms, made self-consistent at the one k-point (¼, ¼, ¼). Each run begins with a rough one in PBEsol, which in a charged cell gives a BRMIX warning, as it starts from neutral atoms. Every run is a single point at a structure that r²SCAN relaxed in our DFT code, in a cell that a learned potential had quenched. A defect's structure is a minimum from a search about one site. It needn't be the lowest there, nor its charge the stable one. The cell has one defect for about 100 O, and a uniform background cancels any charge. Its O are matched to the perfect film's by the least movement, which also names any vacant site, and a distance from the defect is from the nearest of that site and its H. r²SCAN and LAK are meta-GGAs, and HSE06 is a screened hybrid. A shift is a core electron's binding energy, as XPS sees it, less its element's mean in the perfect cell. An initial-state shift has no hole, and is that of the depth of r²SCAN's 1s level, for the metals too. A shift with the hole comes from the cost in total energy of taking an electron from one atom's O 1s, In 3d, Ga 2p or Zn 2p shell and out of the cell, while the valence electrons relax, without spin, and the atoms and the other core electrons are held. That cost less the 1s level's depth is set against its mean over eight O, or two atoms of that metal, drawn at random from the perfect cell, and the difference is added to the initial-state shift. A defect's cell is aligned with the perfect one on the levels of the half of the atoms that lie furthest from the defect. The atoms described are any hydroxyl's O, the nearest metal to any H on metal and, where electrons are trapped, the nearby metal or pair of metals whose spheres gain most s electrons in r²SCAN. Beside an H, those must also match the metals that hold the electrons in our DFT code. If that leaves no O or no metal, the most changed one is added, which is that within 4 Å whose 1s level the defect moves most, up or down. In, Ga and Zn count as bonded to O within 2.65, 2.35 and 2.5 Å, and to H within 2.45, 2.2 and 2.25, and H to O within 1.3. An initial-state shift can have the wrong sign beside a defect: in our first 450 or so defects, r²SCAN's hole added 0.4 to 1.0 eV at a hydroxyl, and took 0.3 to 1.0 eV from a metal with trapped electrons, 0.2 ± 0.1 from a hydride's metal and 0.1 ± 0.2 from an O beside a vacancy. Beside a charged defect that was alone, with no free carriers, the shifts would be roughly 0.2 eV higher for each positive charge and lower for each negative one, which can be 100% of them, and that isn't added. The few drawn atoms leave the zero of the shifts with a hole unsure by about 0.04 eV, or 8% of a shift of 0.5 eV. In five defects' cells, a cutoff of 600 eV or four k-points moved r²SCAN's shifts by at most 0.01 eV, or 2% of their mean size. Between gases, such shifts were within about 5% of those of PySCF with all electrons, though each metal had only two or three gases. No larger cell was tried, and no second code has repeated a film. Against hydroxyls' measured O 1s shifts in eight crystalline hydroxides and oxyhydroxides, r²SCAN's were 14% (0.16 eV) off on average, mostly too small, which passes our bar of 25%. LAK's and HSE06's were 12% off. In amorphous InGaZnO₄, ZnGa₂O₄ and ZnAl₂O₄, seven separations of O 1s from a metal's line, less the same in that metal's own oxide, were 92% (0.23 eV) off in r²SCAN, which misses that bar, though the sources themselves scatter by 0.1 to 0.3 eV. The shifts of metal–metal bonds in GaSe and InSe had the right sign and were 33% too small, but are too few for a test. No shift at a vacancy or a hydride was checked."], "members": [{"member": "cell 5, site 92, Zn 65 (3 O)", "note": "Its form is of a sort that in HSE06 is almost never as stable as charge +1, except in Ga-rich films with no In.", "r²SCAN": -0.05, "LAK": -0.1, "HSE06": -0.14}, {"member": "cell 8, site 126, Zn 59 (3 O)", "note": "Its form leaves a lasting rearrangement of the film. Its form is of a sort that in HSE06 is almost never as stable as charge +1, except in Ga-rich films with no In.", "r²SCAN": 0.13, "LAK": 0.08, "HSE06": 0.11}], "agreement": {"margin": 0.05, "all methods": {"on_each_member's_sign": {"agree": 1, "disagree": 0, "too_close_to_tell": 1}, "on_each_pair's_order": {"agree": 1, "disagree": 0}}, "LAK against r²SCAN": {"on_each_member's_sign": {"agree": 1, "disagree": 0, "too_close_to_tell": 1}, "on_each_pair's_order": {"agree": 1, "disagree": 0}, "mean_difference": -0.05, "mean_absolute_difference_as_percent_of_the_mean_size": 55.6, "mean_absolute_difference_in_changes_between_members_as_percent_of_their_mean_size": 0.0}, "HSE06 against r²SCAN": {"on_each_member's_sign": {"agree": 1, "disagree": 0, "too_close_to_tell": 1}, "on_each_pair's_order": {"agree": 1, "disagree": 0}, "mean_difference": -0.055, "mean_absolute_difference_as_percent_of_the_mean_size": 61.1, "mean_absolute_difference_in_changes_between_members_as_percent_of_their_mean_size": 38.9}}}]}